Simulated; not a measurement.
{"material": "Ag in Ti at 750 K", "family": "solutes at the grain boundaries of liners, plugs and other chip metals", "design": {"metal": "Ti", "solute": "Ag", "kelvin": 750}, "subject": "A solute's segregation to high-angle grain boundaries of a metal", "method": "The DFT code: r²SCAN with PAW at 420 eV and Gaussian smearing of 0.2 eV, extrapolated to none, with spin where the host is Co, and a starting spin on solutes that may keep one. One solute lies in a crystal of 96 to 128 atoms, or at one of three high-angle boundaries in a periodic bicrystal of 80 to 112. The learned potential PET-OMat (or PET-MAD, for Ti, and for O and F in Co, Mo and W) picks up to four sites at each, and DFT relaxes them. The boundaries' widths, the harmonic vibrations and the thermal expansion come from such a potential. White and Coghlan's isotherm combines the sites. Each energy is corrected, from DFT's stress, for the strain that the cell would release if the grain could swell or the boundary widen. The boundary's stiffness is the potential's.", "check_against_measurements": {"summary": "No usable free energy of one solute was found measured in any of these metals, so the checks are on others. On fourteen pairs in Cu, Ni, Al, Pt and Nb, the change between two solutes was 0.28 eV off, against 0.46 for predicting no change, and on ten in Fe it was 0.55 against 0.35, mostly since P and S were 1.1 and 0.7 eV too strong, with nearly every large change in the right direction. The measured values were about 0.6 of ours, so the error grows with the strength. Four pairs in hcp metals were checked, which is too few for a verdict. Ca and Y in Mg (−0.37 and −0.25 eV) were near the −0.32 and −0.27 that we derived from single boundaries' profiles (Mouhib 2024, whose own value from the peak is about −0.16, and Robson 2016). Co and Cr in Zr were too strong by 1.2 and 0.5 eV, against tracer diffusion's −0.07 and 0 (Corvalán Moya 2007), and the cause is unchecked. In an as-grown Ru film, which needn't be at equilibrium, one impurity that segregates in our calculation wasn't enriched at the boundaries (Wang and co-workers). Nothing checks the deepest site or the added volume, and the clean boundaries' energies, which the reports print, failed a check against hot metals, by threefold in W and Mo.", "properties": {"free energy of segregation to the boundaries": {"bar": "unchecked", "least_change_taken_as_resolved": "0.7 eV"}}, "failed": {"a clean boundary's energy": "an error in a change of 0.60 in the logarithm, against a bar of 0.30 and 0.50 for predicting no change"}}, "limits": "Three ordered boundaries stand for a polycrystal's. The sites fill independently, so solutes neither attract nor repel one another, beyond their own images 5 to 10 Å away. Whether the solute would dissolve or precipitate isn't tested. A site is set aside if the boundary rebuilds around it and stays so without the solute. In the small cell one grain can slide about 1 Å towards a solute. Such sites are kept, and their number is rough. A solute with no preference comes out near −0.05 eV, since the sites that are counted can make several monolayers. The boundaries in Ti, hcp Co and Au include twins or other boundaries of low energy, since some that are more general rebuild in the potential. r²SCAN in the DFT code gives hcp Co a fault of −75 mJ/m², against a measured 27 (Korner 1983), and magnetises Pd, which is held nonmagnetic here. The causes are unchecked. A solute with spin starts from one state in each cell, and no lower one is sought. In test cells of non-magnetic metals, of which only Cu's had a grain boundary, other starts lowered none by more than 0.13 eV, except Co in Au (0.7 eV). At the twist boundaries of Ti and hcp Co, the k-mesh lacks some of the cell's symmetry along its long axis, which the DFT code may warn of. The effect wasn't measured.", "values": [{"property": "volume that one dissolved atom adds", "value": -0.794, "unit": "Å³"}, {"property": "free energy of segregation to the boundaries", "value": -0.261, "unit": "eV"}, {"property": "segregation energy at the deepest site that was calculated", "value": -0.22, "unit": "eV"}], "free_energy_of_segregation_eV_by_kelvin": {"400": -0.218, "500": -0.227, "600": -0.239, "700": -0.253, "800": -0.269, "900": -0.287}, "report": "Ti is hcp here, with a = 2.935 Å, c = 4.637 Å and a bulk modulus of 118 GPa.\nIn the grain, Ag (in place of one Ti, 12 neighbours at 2.88–2.94 Å and the next at 4.14) changes the volume by -0.79 Å³, or -5% of one Ti atom's. The learned potential PET-MAD relaxed that cell, and r²SCAN relaxed it further.\nThe energy to move one Ag from the grain to each site, without vibrations, so that a negative one attracts it. The learned potential PET-MAD picked and first relaxed these sites, and r²SCAN in the DFT code relaxed them further wherever its forces asked for that. A site's number names a place in that clean boundary, and is the same for every solute in this metal. Its count can take in other sites that are nearly alike.\n  Σ13(31-40) tilt, clean 0.84 J/m² at 0 K:\n    -0.19 eV, counted as 2.0 sites/nm² (in place of one Ti, 0.0 Å from site 10, 12 neighbours at 2.73–3.21 Å and the next at 4.01)\n    -0.10 eV, counted as 2.0 sites/nm² (in place of one Ti, 0.0 Å from site 9, 12 neighbours at 2.72–3.23 Å and the next at 3.95)\n    +0.01 eV, counted as 2.0 sites/nm² (in place of one Ti, 0.0 Å from site 17, 12 neighbours at 2.71–3.04 Å and the next at 4.11)\n    +0.53 eV, counted as 2.0 sites/nm² (interstitial, 12 neighbours at 2.62–3.35 Å and the next at 3.76)\n  (10-11) twin, clean 0.12 J/m² at 0 K:\n    -0.11 eV, counted as 6.4 sites/nm² (in place of one Ti, 0.1 Å from site 2, with like sites only 2.94 Å apart, 11 neighbours at 2.70–2.96 Å and the next at 4.00)\n    -0.01 eV, counted as 19.3 sites/nm² (in place of one Ti, 0.0 Å from site 8, with like sites only 2.86 Å apart, 12 neighbours at 2.86–2.95 Å and the next at 4.13)\n    +0.02 eV, counted as 19.3 sites/nm² (in place of one Ti, 0.0 Å from site 7, with like sites only 2.94 Å apart, 12 neighbours at 2.85–2.96 Å and the next at 4.13)\n  Σ7(0001) twist, clean 0.39 J/m² at 0 K:\n    -0.22 eV, counted as 23.0 sites/nm² (in place of one Ti, 0.1 Å from site 2, with like sites only 2.93 Å apart, 12 neighbours at 2.69–3.18 Å and the next at 3.84)\n    +0.00 eV, counted as 19.1 sites/nm² (in place of one Ti, 0.0 Å from site 6, with like sites only 2.92 Å apart, 12 neighbours at 2.80–3.02 Å and the next at 4.12)\n    +0.08 eV, counted as 3.8 sites/nm² (in place of one Ti, 0.0 Å from site 5, 12 neighbours at 2.86–2.97 Å and the next at 4.08)\nTo the three boundaries together, at 750 K and a quarter of a monolayer, the free energy of segregation is -0.26 eV. It would be -0.19 without the vibrations and thermal expansion, which are the learned potential's, on the structures that it relaxed.", "cells": [{"cell": "clean grain", "k_mesh": [5, 5, 4], "energy_eV": -240419.26746947475, "stress_GPa": [[-0.0823, -0.0, 0.0], [-0.0, -0.0823, 0.0], [0.0, 0.0, -0.0944]], "total_site_moment_bohr_magnetons": 0.0, "start_made_by": "the ideal lattice", "start_angstrom": {"symbols": ["Ti", "Ti", "Ti", "Ti", "Ti", "Ti", "Ti", "Ti", "Ti", "Ti", "Ti", "Ti", "Ti", "Ti", "Ti", "Ti", "Ti", "Ti", "Ti", "Ti", "Ti", "Ti", "Ti", "Ti", "Ti", "Ti", "Ti", "Ti", "Ti", "Ti", "Ti", "Ti", "Ti", "Ti", "Ti", "Ti", "Ti", "Ti", "Ti", "Ti", "Ti", "Ti", "Ti", "Ti", "Ti", "Ti", "Ti", "Ti", "Ti", "Ti", "Ti", "Ti", "Ti", "Ti", "Ti", "Ti", "Ti", "Ti", "Ti", "Ti", "Ti", "Ti", "Ti", "Ti", "Ti", "Ti", "Ti", "Ti", "Ti", "Ti", "Ti", "Ti", "Ti", "Ti", "Ti", "Ti", "Ti", "Ti", "Ti", "Ti", "Ti", "Ti", "Ti", "Ti", "Ti", "Ti", "Ti", "Ti", "Ti", "Ti", "Ti", "Ti", "Ti", "Ti", "Ti", "Ti"], "cell": [[11.7404, 0.0, 0.0], [-5.8702, 10.167485, 0.0], [0.0, 0.0, 13.9107]], "positions": [[0.0, 0.0, 0.0], [0.0, 1.694581, 2.31845], [0.0, 0.0, 4.6369], [0.0, 1.694581, 6.95535], [0.0, 0.0, 9.2738], [0.0, 1.694581, 11.59225], [-1.46755, 2.541871, 0.0], [-1.46755, 4.236452, 2.31845], [-1.46755, 2.541871, 4.6369], [-1.46755, 4.236452, 6.95535], [-1.46755, 2.541871, 9.2738], [-1.46755, 4.236452, 11.59225], [-2.9351, 5.083742, 0.0], [-2.9351, 6.778323, 2.31845], [-2.9351, 5.083742, 4.6369], [-2.9351, 6.778323, 6.95535], [-2.9351, 5.083742, 9.2738], [-2.9351, 6.778323, 11.59225], [-4.40265, 7.625613, 0.0], [-4.40265, 9.320194, 2.31845], [-4.40265, 7.625613, 4.6369], [-4.40265, 9.320194, 6.95535], [-4.40265, 7.625613, 9.2738], [-4.40265, 9.320194, 11.59225], [2.9351, 0.0, 0.0], [2.9351, 1.694581, 2.31845], [2.9351, 0.0, 4.6369], [2.9351, 1.694581, 6.95535], [2.9351, 0.0, 9.2738], [2.9351, 1.694581, 11.59225], [1.46755, 2.541871, 0.0], [1.46755, 4.236452, 2.31845], [1.46755, 2.541871, 4.6369], [1.46755, 4.236452, 6.95535], [1.46755, 2.541871, 9.2738], [1.46755, 4.236452, 11.59225], [0.0, 5.083742, 0.0], [0.0, 6.778323, 2.31845], [0.0, 5.083742, 4.6369], [0.0, 6.778323, 6.95535], [0.0, 5.083742, 9.2738], [0.0, 6.778323, 11.59225], [-1.46755, 7.625613, 0.0], [-1.46755, 9.320194, 2.31845], [-1.46755, 7.625613, 4.6369], [-1.46755, 9.320194, 6.95535], [-1.46755, 7.625613, 9.2738], [-1.46755, 9.320194, 11.59225], [5.8702, 0.0, 0.0], [5.8702, 1.694581, 2.31845], [5.8702, 0.0, 4.6369], [5.8702, 1.694581, 6.95535], [5.8702, 0.0, 9.2738], [5.8702, 1.694581, 11.59225], [4.40265, 2.541871, 0.0], [4.40265, 4.236452, 2.31845], [4.40265, 2.541871, 4.6369], [4.40265, 4.236452, 6.95535], [4.40265, 2.541871, 9.2738], [4.40265, 4.236452, 11.59225], [2.9351, 5.083742, 0.0], [2.9351, 6.778323, 2.31845], [2.9351, 5.083742, 4.6369], [2.9351, 6.778323, 6.95535], [2.9351, 5.083742, 9.2738], [2.9351, 6.778323, 11.59225], [1.46755, 7.625613, 0.0], [1.46755, 9.320194, 2.31845], [1.46755, 7.625613, 4.6369], [1.46755, 9.320194, 6.95535], [1.46755, 7.625613, 9.2738], [1.46755, 9.320194, 11.59225], [8.8053, 0.0, 0.0], [8.8053, 1.694581, 2.31845], [8.8053, 0.0, 4.6369], [8.8053, 1.694581, 6.95535], [8.8053, 0.0, 9.2738], [8.8053, 1.694581, 11.59225], [7.33775, 2.541871, 0.0], [7.33775, 4.236452, 2.31845], [7.33775, 2.541871, 4.6369], [7.33775, 4.236452, 6.95535], [7.33775, 2.541871, 9.2738], [7.33775, 4.236452, 11.59225], [5.8702, 5.083742, 0.0], [5.8702, 6.778323, 2.31845], [5.8702, 5.083742, 4.6369], [5.8702, 6.778323, 6.95535], [5.8702, 5.083742, 9.2738], [5.8702, 6.778323, 11.59225], [4.40265, 7.625613, 0.0], [4.40265, 9.320194, 2.31845], [4.40265, 7.625613, 4.6369], [4.40265, 9.320194, 6.95535], [4.40265, 7.625613, 9.2738], [4.40265, 9.320194, 11.59225]]}, "relaxed_by_dft_angstrom": {"symbols": ["Ti", "Ti", "Ti", "Ti", "Ti", "Ti", "Ti", "Ti", "Ti", "Ti", "Ti", "Ti", "Ti", "Ti", "Ti", "Ti", "Ti", "Ti", "Ti", "Ti", "Ti", "Ti", "Ti", "Ti", "Ti", "Ti", "Ti", "Ti", "Ti", "Ti", "Ti", "Ti", "Ti", "Ti", "Ti", "Ti", "Ti", "Ti", "Ti", "Ti", "Ti", "Ti", "Ti", "Ti", "Ti", "Ti", "Ti", "Ti", "Ti", "Ti", "Ti", "Ti", "Ti", "Ti", "Ti", "Ti", "Ti", "Ti", "Ti", "Ti", "Ti", "Ti", "Ti", "Ti", "Ti", "Ti", "Ti", "Ti", "Ti", "Ti", "Ti", "Ti", "Ti", "Ti", "Ti", "Ti", "Ti", "Ti", "Ti", "Ti", "Ti", "Ti", "Ti", "Ti", "Ti", "Ti", "Ti", "Ti", "Ti", "Ti", "Ti", "Ti", "Ti", "Ti", "Ti", "Ti"], "cell": [[11.7404, 0.0, 0.0], [-5.8702, 10.167485, 0.0], [0.0, 0.0, 13.9107]], "positions": [[-0.0, -0.0, -0.0], [0.0, 1.694581, 2.31845], [-0.0, -0.0, 4.6369], [0.0, 1.694581, 6.95535], [-0.0, -0.0, 9.2738], [0.0, 1.694581, 11.59225], [-1.46755, 2.541871, -0.0], [-1.46755, 4.236452, 2.31845], [-1.46755, 2.541871, 4.6369], [-1.46755, 4.236452, 6.95535], [-1.46755, 2.541871, 9.2738], [-1.46755, 4.236452, 11.59225], [-2.9351, 5.083742, -0.0], [-2.9351, 6.778323, 2.31845], [-2.9351, 5.083742, 4.6369], [-2.9351, 6.778323, 6.95535], [-2.9351, 5.083742, 9.2738], [-2.9351, 6.778323, 11.59225], [-4.40265, 7.625613, -0.0], [-4.40265, 9.320194, 2.31845], [-4.40265, 7.625613, 4.6369], [-4.40265, 9.320194, 6.95535], [-4.40265, 7.625613, 9.2738], [-4.40265, 9.320194, 11.59225], [2.9351, -0.0, -0.0], [2.9351, 1.694581, 2.31845], [2.9351, -0.0, 4.6369], [2.9351, 1.694581, 6.95535], [2.9351, -0.0, 9.2738], [2.9351, 1.694581, 11.59225], [1.46755, 2.541871, -0.0], [1.46755, 4.236452, 2.31845], [1.46755, 2.541871, 4.6369], [1.46755, 4.236452, 6.95535], [1.46755, 2.541871, 9.2738], [1.46755, 4.236452, 11.59225], [-0.0, 5.083742, -0.0], [-0.0, 6.778323, 2.31845], [-0.0, 5.083742, 4.6369], [-0.0, 6.778323, 6.95535], [-0.0, 5.083742, 9.2738], [-0.0, 6.778323, 11.59225], [-1.46755, 7.625613, -0.0], [-1.46755, 9.320194, 2.31845], [-1.46755, 7.625613, 4.6369], [-1.46755, 9.320194, 6.95535], [-1.46755, 7.625613, 9.2738], [-1.46755, 9.320194, 11.59225], [5.8702, -0.0, -0.0], [5.8702, 1.694581, 2.31845], [5.8702, -0.0, 4.6369], [5.8702, 1.694581, 6.95535], [5.8702, -0.0, 9.2738], [5.8702, 1.694581, 11.59225], [4.40265, 2.541871, -0.0], [4.40265, 4.236452, 2.31845], [4.40265, 2.541871, 4.6369], [4.40265, 4.236452, 6.95535], [4.40265, 2.541871, 9.2738], [4.40265, 4.236452, 11.59225], [2.9351, 5.083742, -0.0], [2.9351, 6.778323, 2.31845], [2.9351, 5.083742, 4.6369], [2.9351, 6.778323, 6.95535], [2.9351, 5.083742, 9.2738], [2.9351, 6.778323, 11.59225], [1.46755, 7.625613, -0.0], [1.46755, 9.320194, 2.31845], [1.46755, 7.625613, 4.6369], [1.46755, 9.320194, 6.95535], [1.46755, 7.625613, 9.2738], [1.46755, 9.320194, 11.59225], [8.8053, -0.0, -0.0], [8.8053, 1.694581, 2.31845], [8.8053, -0.0, 4.6369], [8.8053, 1.694581, 6.95535], [8.8053, -0.0, 9.2738], [8.8053, 1.694581, 11.59225], [7.33775, 2.541871, -0.0], [7.33775, 4.236452, 2.31845], [7.33775, 2.541871, 4.6369], [7.33775, 4.236452, 6.95535], [7.33775, 2.541871, 9.2738], [7.33775, 4.236452, 11.59225], [5.8702, 5.083742, -0.0], [5.8702, 6.778323, 2.31845], [5.8702, 5.083742, 4.6369], [5.8702, 6.778323, 6.95535], [5.8702, 5.083742, 9.2738], [5.8702, 6.778323, 11.59225], [4.40265, 7.625613, -0.0], [4.40265, 9.320194, 2.31845], [4.40265, 7.625613, 4.6369], [4.40265, 9.320194, 6.95535], [4.40265, 7.625613, 9.2738], [4.40265, 9.320194, 11.59225]]}}, {"cell": "grain with one Ag", "site": "in place of one Ti, 12 neighbours at 2.88–2.94 Å and the next at 4.14", "energy_from_the_grain_eV": 0.0, "k_mesh": [5, 5, 4], "energy_eV": -245518.51068743193, "stress_GPa": [[0.0253, 0.0, -0.0], [0.0, 0.0253, -0.0], [-0.0, -0.0, -0.1411]], "total_site_moment_bohr_magnetons": 0.0, "start_made_by": "relaxation in the learned potential PET-MAD", "start_angstrom": {"symbols": ["Ag", "Ti", "Ti", "Ti", "Ti", "Ti", "Ti", "Ti", "Ti", "Ti", "Ti", "Ti", "Ti", "Ti", "Ti", "Ti", "Ti", "Ti", "Ti", "Ti", "Ti", "Ti", "Ti", "Ti", "Ti", "Ti", "Ti", "Ti", "Ti", "Ti", "Ti", "Ti", "Ti", "Ti", "Ti", "Ti", "Ti", "Ti", "Ti", "Ti", "Ti", "Ti", "Ti", "Ti", "Ti", "Ti", "Ti", "Ti", "Ti", "Ti", "Ti", "Ti", "Ti", "Ti", "Ti", "Ti", "Ti", "Ti", "Ti", "Ti", "Ti", "Ti", "Ti", "Ti", "Ti", "Ti", "Ti", "Ti", "Ti", "Ti", "Ti", "Ti", "Ti", "Ti", "Ti", "Ti", "Ti", "Ti", "Ti", "Ti", "Ti", "Ti", "Ti", "Ti", "Ti", "Ti", "Ti", "Ti", "Ti", "Ti", "Ti", "Ti", "Ti", "Ti", "Ti", "Ti"], "cell": [[11.7404, 0.0, 0.0], [-5.8702, 10.167485, 0.0], [0.0, 0.0, 13.9107]], "positions": [[0.000944, 0.003896, 0.004883], [0.000944, 1.689961, 2.337493], [0.000944, 0.003896, 4.602913], [0.000944, 1.693472, 6.960233], [0.000944, 0.003896, 9.317553], [0.000944, 1.689961, 11.582973], [-1.511081, 2.518785, 0.004883], [-1.463341, 4.228415, 2.318081], [-1.460756, 2.546573, 4.643723], [-1.464392, 4.24227, 6.960233], [-1.460756, 2.546573, 9.276743], [-1.463341, 4.228415, 11.602385], [-2.92423, 5.093369, 0.004883], [-2.942858, 6.791013, 2.318081], [-2.936161, 5.086481, 4.63692], [-2.931385, 6.783175, 6.960233], [-2.936161, 5.086481, 9.283546], [-2.942858, 6.791013, 11.602385], [-4.447311, 7.604485, 0.004883], [-4.409081, 9.328349, 2.337493], [-4.398083, 7.634173, 4.643723], [-4.40604, 9.326593, 6.960233], [-4.398083, 7.634173, 9.276743], [-4.409081, 9.328349, 11.582973], [2.934914, 0.055904, 0.004883], [2.948037, 1.705401, 2.342514], [2.933817, -0.001573, 4.643723], [2.937234, 1.699164, 6.960233], [2.933817, -0.001573, 9.276743], [2.948037, 1.705401, 11.577952], [1.512969, 2.518785, 0.004883], [1.46523, 4.228415, 2.318081], [1.462644, 2.546573, 4.643723], [1.466281, 4.24227, 6.960233], [1.462644, 2.546573, 9.276743], [1.46523, 4.228415, 11.602385], [0.000944, 5.054355, 0.004883], [0.000944, 6.782219, 2.302586], [0.000944, 5.092752, 4.636115], [0.000944, 6.782219, 6.960233], [0.000944, 5.092752, 9.284351], [0.000944, 6.782219, 11.61788], [-1.49543, 7.646151, 0.004883], [-1.478572, 9.32723, 2.318081], [-1.462177, 7.626953, 4.636115], [-1.466048, 9.321213, 6.960233], [-1.462177, 7.626953, 9.284351], [-1.478572, 9.32723, 11.602385], [5.871144, -0.007566, 0.004883], [5.871144, 1.697687, 2.316912], [5.871144, 0.006211, 4.63692], [5.871144, 1.695566, 6.960233], [5.871144, 0.006211, 9.283546], [5.871144, 1.697687, 11.603554], [4.391305, 2.538672, 0.004883], [4.40291, 4.240743, 2.316912], [4.408571, 2.548641, 4.646549], [4.401073, 4.241803, 6.960233], [4.408571, 2.548641, 9.273917], [4.40291, 4.240743, 11.603554], [2.926118, 5.093369, 0.004883], [2.944746, 6.791013, 2.318081], [2.938049, 5.086481, 4.63692], [2.933273, 6.783175, 6.960233], [2.938049, 5.086481, 9.283546], [2.944746, 6.791013, 11.602385], [1.497318, 7.646151, 0.004883], [1.48046, 9.32723, 2.318081], [1.464066, 7.626953, 4.636115], [1.467936, 9.321213, 6.960233], [1.464066, 7.626953, 9.284351], [1.48046, 9.32723, 11.602385], [8.807374, 0.055904, 0.004883], [8.794251, 1.705401, 2.342514], [8.808471, -0.001573, 4.643723], [8.805054, 1.699164, 6.960233], [8.808471, -0.001573, 9.276743], [8.794251, 1.705401, 11.577952], [7.350983, 2.538672, 0.004883], [7.339378, 4.240743, 2.316912], [7.333717, 2.548641, 4.646549], [7.341215, 4.241803, 6.960233], [7.333717, 2.548641, 9.273917], [7.339378, 4.240743, 11.603554], [5.871144, 5.101828, 0.004883], [5.871144, 6.768371, 2.342514], [5.871144, 5.081892, 4.646549], [5.871144, 6.780845, 6.960233], [5.871144, 5.081892, 9.273917], [5.871144, 6.768371, 11.577952], [4.449199, 7.604485, 0.004883], [4.410969, 9.328349, 2.337493], [4.399971, 7.634173, 4.643723], [4.407928, 9.326593, 6.960233], [4.399971, 7.634173, 9.276743], [4.410969, 9.328349, 11.582973]]}, "relaxed_by_dft_angstrom": {"symbols": ["Ag", "Ti", "Ti", "Ti", "Ti", "Ti", "Ti", "Ti", "Ti", "Ti", "Ti", "Ti", "Ti", "Ti", "Ti", "Ti", "Ti", "Ti", "Ti", "Ti", "Ti", "Ti", "Ti", "Ti", "Ti", "Ti", "Ti", "Ti", "Ti", "Ti", "Ti", "Ti", "Ti", "Ti", "Ti", "Ti", "Ti", "Ti", "Ti", "Ti", "Ti", "Ti", "Ti", "Ti", "Ti", "Ti", "Ti", "Ti", "Ti", "Ti", "Ti", "Ti", "Ti", "Ti", "Ti", "Ti", "Ti", "Ti", "Ti", "Ti", "Ti", "Ti", "Ti", "Ti", "Ti", "Ti", "Ti", "Ti", "Ti", "Ti", "Ti", "Ti", "Ti", "Ti", "Ti", "Ti", "Ti", "Ti", "Ti", "Ti", "Ti", "Ti", "Ti", "Ti", "Ti", "Ti", "Ti", "Ti", "Ti", "Ti", "Ti", "Ti", "Ti", "Ti", "Ti", "Ti"], "cell": [[11.7404, 0.0, 0.0], [-5.8702, 10.167485, 0.0], [0.0, 0.0, 13.9107]], "positions": [[0.000944, 0.003896, 0.004883], [0.000944, 1.706088, 2.330568], [0.000944, 0.003896, 4.57464], [0.000944, 1.681303, 6.960233], [0.000944, 0.003896, 9.345826], [0.000944, 1.706088, 11.589898], [-1.511311, 2.528698, 0.004883], [-1.469567, 4.23841, 2.324262], [-1.457674, 2.54413, 4.647791], [-1.461826, 4.243341, 6.960233], [-1.457674, 2.54413, 9.272675], [-1.469567, 4.23841, 11.596204], [-2.934034, 5.087709, 0.004883], [-2.937315, 6.780624, 2.324262], [-2.938635, 5.085053, 4.640681], [-2.929174, 6.784862, 6.960233], [-2.938635, 5.085053, 9.279785], [-2.937315, 6.780624, 11.596204], [-4.438841, 7.599329, 0.004883], [-4.395114, 9.320285, 2.330568], [-4.398658, 7.638063, 4.647791], [-4.416579, 9.332678, 6.960233], [-4.398658, 7.638063, 9.272675], [-4.395114, 9.320285, 11.589898], [2.943614, 0.051146, 0.004883], [2.955202, 1.709537, 2.358383], [2.93016, -0.00302, 4.647791], [2.940684, 1.701156, 6.960233], [2.93016, -0.00302, 9.272675], [2.955202, 1.709537, 11.562083], [1.513199, 2.528698, 0.004883], [1.471455, 4.23841, 2.324262], [1.459563, 2.54413, 4.647791], [1.463714, 4.243341, 6.960233], [1.459563, 2.54413, 9.272675], [1.471455, 4.23841, 11.596204], [0.000944, 5.058792, 0.004883], [0.000944, 6.782219, 2.297561], [0.000944, 5.096797, 4.63414], [0.000944, 6.782219, 6.960233], [0.000944, 5.096797, 9.286326], [0.000944, 6.782219, 11.622905], [-1.491588, 7.643933, 0.004883], [-1.466804, 9.327624, 2.324262], [-1.458675, 7.624931, 4.63414], [-1.466404, 9.318455, 6.960233], [-1.458675, 7.624931, 9.286326], [-1.466804, 9.327624, 11.596204], [5.871144, 0.003755, 0.004883], [5.871144, 1.704307, 2.322859], [5.871144, 0.009068, 4.640681], [5.871144, 1.695337, 6.960233], [5.871144, 0.009068, 9.279785], [5.871144, 1.704307, 11.597607], [4.407436, 2.547986, 0.004883], [4.408643, 4.237433, 2.322859], [4.406798, 2.547617, 4.648675], [4.400875, 4.241918, 6.960233], [4.406798, 2.547617, 9.271791], [4.408643, 4.237433, 11.597607], [2.935922, 5.087709, 0.004883], [2.939203, 6.780624, 2.324262], [2.940523, 5.085053, 4.640681], [2.931062, 6.784862, 6.960233], [2.940523, 5.085053, 9.279785], [2.939203, 6.780624, 11.596204], [1.493476, 7.643933, 0.004883], [1.468692, 9.327624, 2.324262], [1.460563, 7.624931, 4.63414], [1.468292, 9.318455, 6.960233], [1.460563, 7.624931, 9.286326], [1.468692, 9.327624, 11.596204], [8.798674, 0.051146, 0.004883], [8.787087, 1.709537, 2.358383], [8.812128, -0.00302, 4.647791], [8.801604, 1.701156, 6.960233], [8.812128, -0.00302, 9.272675], [8.787087, 1.709537, 11.562083], [7.334852, 2.547986, 0.004883], [7.333645, 4.237433, 2.322859], [7.33549, 2.547617, 4.648675], [7.341413, 4.241918, 6.960233], [7.33549, 2.547617, 9.271791], [7.333645, 4.237433, 11.597607], [5.871144, 5.083202, 0.004883], [5.871144, 6.760098, 2.358383], [5.871144, 5.083939, 4.648675], [5.871144, 6.776862, 6.960233], [5.871144, 5.083939, 9.271791], [5.871144, 6.760098, 11.562083], [4.440729, 7.599329, 0.004883], [4.397002, 9.320285, 2.330568], [4.400546, 7.638063, 4.647791], [4.418467, 9.332678, 6.960233], [4.400546, 7.638063, 9.272675], [4.397002, 9.320285, 11.589898]]}}, {"cell": "clean Σ13(31-40) tilt boundary", "k_mesh": [4, 3, 2], "energy_eV": -280478.9120762817, "stress_GPa": [[-3.136, -0.0759, -0.1435], [-0.0759, -0.3206, -0.0244], [-0.1435, -0.0244, -0.8672]], "total_site_moment_bohr_magnetons": 0.0, "start_made_by": "relaxation in the learned potential PET-MAD", "start_angstrom": {"symbols": ["Ti", "Ti", "Ti", "Ti", "Ti", "Ti", "Ti", "Ti", "Ti", "Ti", "Ti", "Ti", "Ti", "Ti", "Ti", "Ti", "Ti", "Ti", "Ti", "Ti", "Ti", "Ti", "Ti", "Ti", "Ti", "Ti", "Ti", "Ti", "Ti", "Ti", "Ti", "Ti", "Ti", "Ti", "Ti", "Ti", "Ti", "Ti", "Ti", "Ti", "Ti", "Ti", "Ti", "Ti", "Ti", "Ti", "Ti", "Ti", "Ti", "Ti", "Ti", "Ti", "Ti", "Ti", "Ti", "Ti", "Ti", "Ti", "Ti", "Ti", "Ti", "Ti", "Ti", "Ti", "Ti", "Ti", "Ti", "Ti", "Ti", "Ti", "Ti", "Ti", "Ti", "Ti", "Ti", "Ti", "Ti", "Ti", "Ti", "Ti", "Ti", "Ti", "Ti", "Ti", "Ti", "Ti", "Ti", "Ti", "Ti", "Ti", "Ti", "Ti", "Ti", "Ti", "Ti", "Ti", "Ti", "Ti", "Ti", "Ti", "Ti", "Ti", "Ti", "Ti", "Ti", "Ti", "Ti", "Ti", "Ti", "Ti", "Ti", "Ti"], "cell": [[9.2738, 0.0, 0.0], [0.0, 10.582654, 0.0], [2.086605, -4.938572, 19.524311]], "positions": [[8.28454, 0.054344, 15.128377], [10.50137, 6.194177, 14.885966], [7.538523, 2.852863, 15.818952], [10.363365, -1.494287, 15.483573], [8.005874, 5.680644, 16.382661], [10.213457, 1.228113, 16.4364], [7.984972, -2.030272, 17.153544], [10.044853, 4.093215, 16.814181], [7.900077, 0.761094, 18.014877], [10.309619, -3.689929, 17.655989], [7.80404, 3.67524, 18.53224], [10.24223, -0.876169, 18.376243], [7.956606, -4.107916, 19.294708], [10.191912, 2.090138, 19.084585], [1.199149, 3.616692, 0.462917], [3.434455, 9.814746, 0.252795], [1.148831, 6.582999, 1.17126], [3.587021, 2.03159, 1.015263], [1.081442, 9.396759, 1.891513], [3.490984, 4.945736, 1.532626], [1.346208, 1.613615, 2.733321], [3.40609, 7.737102, 2.393959], [1.177604, 4.478717, 3.111103], [3.385187, 0.026186, 3.164842], [1.027696, 7.201117, 4.06393], [3.852539, 2.853967, 3.72855], [0.889691, -0.487348, 4.661536], [3.106521, 5.652486, 4.419126], [9.22433, 2.667513, 14.161333], [3.19349, -2.632634, 14.402546], [8.777668, 5.357126, 13.477312], [1.925109, 0.89383, 13.749151], [9.54044, -2.452385, 12.815077], [2.073404, 3.833525, 13.125368], [9.078475, 0.382243, 12.218897], [2.203842, 6.518549, 12.106542], [9.113709, 3.333952, 11.418415], [2.378839, -1.214925, 11.834881], [9.151986, 6.068601, 10.530876], [2.144233, 1.670867, 11.042547], [9.231581, -1.655996, 10.125378], [2.240914, 4.457767, 10.149531], [9.150147, 1.249063, 9.397972], [2.15948, 7.362826, 9.422124], [9.246828, 4.035963, 8.504955], [2.239075, -0.361771, 9.016626], [9.012222, 6.921755, 7.712621], [2.277352, 2.372878, 8.129088], [9.187219, -0.811719, 7.44096], [2.312587, 5.324586, 7.328606], [9.317657, 1.873305, 6.422135], [1.850622, 8.159215, 6.732426], [9.465952, 4.813, 5.798351], [2.613393, 0.349703, 6.07019], [8.197571, 8.339464, 5.144956], [2.166732, 3.039317, 5.38617], [3.64764, 0.054344, 15.128377], [5.86447, 6.194177, 14.885966], [2.901623, 2.852863, 15.818952], [5.726465, -1.494287, 15.483573], [3.368974, 5.680644, 16.382661], [5.576557, 1.228113, 16.4364], [3.348072, -2.030272, 17.153544], [5.407953, 4.093215, 16.814181], [3.263177, 0.761094, 18.014877], [5.672719, -3.689929, 17.655989], [3.16714, 3.67524, 18.53224], [5.60533, -0.876169, 18.376243], [3.319706, -4.107916, 19.294708], [5.555012, 2.090138, 19.084585], [5.836049, 3.616692, 0.462917], [8.071355, 9.814746, 0.252795], [5.785731, 6.582999, 1.17126], [8.223921, 2.03159, 1.015263], [5.718342, 9.396759, 1.891513], [8.127884, 4.945736, 1.532626], [5.983108, 1.613615, 2.733321], [8.04299, 7.737102, 2.393959], [5.814504, 4.478717, 3.111103], [8.022087, 0.026186, 3.164842], [5.664596, 7.201117, 4.06393], [8.489439, 2.853967, 3.72855], [5.526591, -0.487348, 4.661536], [7.743421, 5.652486, 4.419126], [4.58743, 2.667513, 14.161333], [7.83039, -2.632634, 14.402546], [4.140768, 5.357126, 13.477312], [6.562009, 0.89383, 13.749151], [4.90354, -2.452385, 12.815077], [6.710304, 3.833525, 13.125368], [4.441575, 0.382243, 12.218897], [6.840742, 6.518549, 12.106542], [4.476809, 3.333952, 11.418415], [7.015739, -1.214925, 11.834881], [4.515086, 6.068601, 10.530876], [6.781133, 1.670867, 11.042547], [4.594681, -1.655996, 10.125378], [6.877814, 4.457767, 10.149531], [4.513247, 1.249063, 9.397972], [6.79638, 7.362826, 9.422124], [4.609928, 4.035963, 8.504955], [6.875975, -0.361771, 9.016626], [4.375322, 6.921755, 7.712621], [6.914252, 2.372878, 8.129088], [4.550319, -0.811719, 7.44096], [6.949487, 5.324586, 7.328606], [4.680757, 1.873305, 6.422135], [6.487522, 8.159215, 6.732426], [4.829052, 4.813, 5.798351], [7.250293, 0.349703, 6.07019], [3.560671, 8.339464, 5.144956], [6.803632, 3.039317, 5.38617]]}, "relaxed_by_dft_angstrom": {"symbols": ["Ti", "Ti", "Ti", "Ti", "Ti", "Ti", "Ti", "Ti", "Ti", "Ti", "Ti", "Ti", "Ti", "Ti", "Ti", "Ti", "Ti", "Ti", "Ti", "Ti", "Ti", "Ti", "Ti", "Ti", "Ti", "Ti", "Ti", "Ti", "Ti", "Ti", "Ti", "Ti", "Ti", "Ti", "Ti", "Ti", "Ti", "Ti", "Ti", "Ti", "Ti", "Ti", "Ti", "Ti", "Ti", "Ti", "Ti", "Ti", "Ti", "Ti", "Ti", "Ti", "Ti", "Ti", "Ti", "Ti", "Ti", "Ti", "Ti", "Ti", "Ti", "Ti", "Ti", "Ti", "Ti", "Ti", "Ti", "Ti", "Ti", "Ti", "Ti", "Ti", "Ti", "Ti", "Ti", "Ti", "Ti", "Ti", "Ti", "Ti", "Ti", "Ti", "Ti", "Ti", "Ti", "Ti", "Ti", "Ti", "Ti", "Ti", "Ti", "Ti", "Ti", "Ti", "Ti", "Ti", "Ti", "Ti", "Ti", "Ti", "Ti", "Ti", "Ti", "Ti", "Ti", "Ti", "Ti", "Ti", "Ti", "Ti", "Ti", "Ti"], "cell": [[9.2738, 0.0, 0.0], [0.0, 10.582654, 0.0], [2.086605, -4.938572, 19.524311]], "positions": [[8.266245, -0.003844, 15.125327], [10.488684, 6.119645, 14.911225], [7.601742, 2.863128, 15.837667], [10.343627, -1.551484, 15.533203], [7.991599, 5.681297, 16.443662], [10.244124, 1.194685, 16.413109], [7.950306, -2.040427, 17.19225], [10.093816, 4.073308, 16.882448], [7.910004, 0.767075, 17.980974], [10.285554, -3.683872, 17.661337], [7.833141, 3.657098, 18.557568], [10.222191, -0.878294, 18.394464], [7.947344, -4.088056, 19.29952], [10.214422, 2.043683, 19.083473], [1.176639, 3.663147, 0.464029], [3.443718, 9.794886, 0.247982], [1.16887, 6.585124, 1.153038], [3.55792, 2.049732, 0.989935], [1.105507, 9.390702, 1.886165], [3.481057, 4.939755, 1.566528], [1.297245, 1.633522, 2.665054], [3.440755, 7.747257, 2.355253], [1.146937, 4.512145, 3.134393], [3.399462, 0.025533, 3.103841], [1.047434, 7.258314, 4.0143], [3.789319, 2.843702, 3.709835], [0.902377, -0.412815, 4.636277], [3.124816, 5.710673, 4.422176], [9.23041, 2.62554, 14.116963], [3.206888, -2.692462, 14.452464], [8.82481, 5.311663, 13.444288], [1.936064, 0.812288, 13.72427], [9.512648, -2.419723, 12.813399], [2.11737, 3.764682, 13.100728], [9.10428, 0.410212, 12.159538], [2.169004, 6.491472, 12.125931], [9.143169, 3.333716, 11.389454], [2.366476, -1.235673, 11.780823], [9.128286, 6.096689, 10.534258], [2.159727, 1.670412, 11.020416], [9.245279, -1.649528, 10.119512], [2.241889, 4.450624, 10.15898], [9.149172, 1.256206, 9.388523], [2.145783, 7.356358, 9.427991], [9.231334, 4.036418, 8.527087], [2.262776, -0.389859, 9.013244], [9.024585, 6.942502, 7.76668], [2.247892, 2.373114, 8.158049], [9.222057, -0.784643, 7.421572], [2.286781, 5.296618, 7.387965], [9.273691, 1.942148, 6.446775], [1.878413, 8.126553, 6.734103], [9.454997, 4.894541, 5.823233], [2.566251, 0.395167, 6.103214], [8.184173, 8.399292, 5.095038], [2.160651, 3.08129, 5.43054], [3.629345, -0.003844, 15.125327], [5.851784, 6.119645, 14.911225], [2.964842, 2.863128, 15.837667], [5.706727, -1.551484, 15.533203], [3.354699, 5.681297, 16.443662], [5.607224, 1.194685, 16.413109], [3.313406, -2.040427, 17.19225], [5.456916, 4.073308, 16.882448], [3.273104, 0.767075, 17.980974], [5.648654, -3.683872, 17.661337], [3.196241, 3.657098, 18.557568], [5.585291, -0.878294, 18.394464], [3.310444, -4.088056, 19.29952], [5.577522, 2.043683, 19.083473], [5.813539, 3.663147, 0.464029], [8.080618, 9.794886, 0.247982], [5.80577, 6.585124, 1.153038], [8.19482, 2.049732, 0.989935], [5.742407, 9.390702, 1.886165], [8.117957, 4.939755, 1.566528], [5.934145, 1.633522, 2.665054], [8.077655, 7.747257, 2.355253], [5.783837, 4.512145, 3.134393], [8.036362, 0.025533, 3.103841], [5.684334, 7.258314, 4.0143], [8.426219, 2.843702, 3.709835], [5.539277, -0.412815, 4.636277], [7.761716, 5.710673, 4.422176], [4.59351, 2.62554, 14.116963], [7.843788, -2.692462, 14.452464], [4.18791, 5.311663, 13.444288], [6.572964, 0.812288, 13.72427], [4.875748, -2.419723, 12.813399], [6.75427, 3.764682, 13.100728], [4.46738, 0.410212, 12.159538], [6.805904, 6.491472, 12.125931], [4.506269, 3.333716, 11.389454], [7.003376, -1.235673, 11.780823], [4.491386, 6.096689, 10.534258], [6.796627, 1.670412, 11.020416], [4.608379, -1.649528, 10.119512], [6.878789, 4.450624, 10.15898], [4.512272, 1.256206, 9.388523], [6.782683, 7.356358, 9.427991], [4.594434, 4.036418, 8.527087], [6.899676, -0.389859, 9.013244], [4.387685, 6.942502, 7.76668], [6.884792, 2.373114, 8.158049], [4.585157, -0.784643, 7.421572], [6.923681, 5.296618, 7.387965], [4.636791, 1.942148, 6.446775], [6.515313, 8.126553, 6.734103], [4.818097, 4.894541, 5.823233], [7.203151, 0.395167, 6.103214], [3.547273, 8.399292, 5.095038], [6.797551, 3.08129, 5.43054]]}}, {"cell": "Σ13(31-40) tilt boundary with one Ag", "site": "in place of one Ti, 0.0 Å from site 10, 12 neighbours at 2.73–3.21 Å and the next at 4.01", "energy_from_the_grain_eV": -0.191, "k_mesh": [4, 3, 2], "energy_eV": -285578.34388563875, "stress_GPa": [[-3.1894, -0.0424, -0.1671], [-0.0424, -0.4167, -0.1703], [-0.1671, -0.1703, -0.6037]], "total_site_moment_bohr_magnetons": 0.0, "start_made_by": "relaxation in the learned potential PET-MAD", "start_angstrom": {"symbols": ["Ti", "Ti", "Ti", "Ti", "Ti", "Ti", "Ti", "Ti", "Ti", "Ti", "Ti", "Ti", "Ti", "Ti", "Ti", "Ti", "Ti", "Ti", "Ti", "Ti", "Ti", "Ti", "Ag", "Ti", "Ti", "Ti", "Ti", "Ti", "Ti", "Ti", "Ti", "Ti", "Ti", "Ti", "Ti", "Ti", "Ti", "Ti", "Ti", "Ti", "Ti", "Ti", "Ti", "Ti", "Ti", "Ti", "Ti", "Ti", "Ti", "Ti", "Ti", "Ti", "Ti", "Ti", "Ti", "Ti", "Ti", "Ti", "Ti", "Ti", "Ti", "Ti", "Ti", "Ti", "Ti", "Ti", "Ti", "Ti", "Ti", "Ti", "Ti", "Ti", "Ti", "Ti", "Ti", "Ti", "Ti", "Ti", "Ti", "Ti", "Ti", "Ti", "Ti", "Ti", "Ti", "Ti", "Ti", "Ti", "Ti", "Ti", "Ti", "Ti", "Ti", "Ti", "Ti", "Ti", "Ti", "Ti", "Ti", "Ti", "Ti", "Ti", "Ti", "Ti", "Ti", "Ti", "Ti", "Ti", "Ti", "Ti", "Ti", "Ti"], "cell": [[9.2738, 0.0, 0.0], [0.0, 10.582654, 0.0], [2.086605, -4.938572, 19.524311]], "positions": [[8.278685, -0.006531, 15.127664], [10.4902, 6.108065, 14.912396], [7.599523, 2.854526, 15.836326], [10.344432, -1.556792, 15.551921], [7.991283, 5.675047, 16.450703], [10.258752, 1.180748, 16.432007], [7.949317, -2.047151, 17.215762], [10.092164, 4.060581, 16.893701], [7.910391, 0.761273, 17.975497], [10.294722, -3.683493, 17.654908], [7.830422, 3.626224, 18.573414], [10.227006, -0.890274, 18.432026], [7.947569, -4.109139, 19.268227], [10.214663, 2.010268, 19.107271], [1.18962, 3.607658, 0.477133], [3.436098, 9.778974, 0.232557], [1.157648, 6.62836, 1.186296], [3.584854, 2.010413, 0.971502], [1.105454, 9.38396, 1.9001], [3.480628, 4.934746, 1.616868], [1.277814, 1.671225, 2.616191], [3.464802, 7.773263, 2.365819], [1.135766, 4.525189, 3.153748], [3.382436, 0.057873, 3.098492], [1.074045, 7.262901, 3.969839], [3.781856, 2.836928, 3.699385], [0.904487, -0.388933, 4.6241], [3.183278, 5.790543, 4.434597], [9.232428, 2.621484, 14.123914], [3.21083, -2.701699, 14.469951], [8.823961, 5.310892, 13.448122], [1.934666, 0.803203, 13.735943], [9.514795, -2.416427, 12.821415], [2.117305, 3.757867, 13.104452], [9.106304, 0.414066, 12.163157], [2.176683, 6.492835, 12.129318], [9.145029, 3.339145, 11.391792], [2.369267, -1.236838, 11.783996], [9.131093, 6.106714, 10.538996], [2.163358, 1.670711, 11.02841], [9.247219, -1.64121, 10.123428], [2.245899, 4.457395, 10.165947], [9.154547, 1.263468, 9.394966], [2.148383, 7.368203, 9.422501], [9.234777, 4.049672, 8.536284], [2.26741, -0.385532, 9.014618], [9.029759, 6.948866, 7.76261], [2.254271, 2.380392, 8.161124], [9.228941, -0.774429, 7.422924], [2.275547, 5.313454, 7.383796], [9.293289, 1.947058, 6.447601], [1.871068, 8.139332, 6.711329], [9.423183, 4.865384, 5.861977], [2.56467, 0.434496, 6.099567], [8.222072, 8.408356, 5.099537], [2.183905, 3.130255, 5.475593], [3.63568, -0.00471, 15.130642], [5.849554, 6.114597, 14.911085], [2.966433, 2.852897, 15.838766], [5.712711, -1.545555, 15.549076], [3.352168, 5.667004, 16.454402], [5.590002, 1.19535, 16.436477], [3.316116, -2.030315, 17.214034], [5.462837, 4.068658, 16.891029], [3.272344, 0.743143, 18.03376], [5.640515, -3.683104, 17.651611], [3.197376, 3.616033, 18.560468], [5.583804, -0.880068, 18.428435], [3.310864, -4.092784, 19.319095], [5.570413, 2.014637, 19.111757], [5.814271, 3.682942, 0.487521], [8.086443, 9.770535, 0.226573], [5.801514, 6.564735, 1.165787], [8.170654, 2.007651, 0.989966], [5.735994, 9.431353, 1.867138], [8.112597, 4.91672, 1.607876], [5.927734, 1.648538, 2.690312], [8.054785, 7.775667, 2.353404], [5.782653, 4.533294, 3.153582], [8.028188, 0.019638, 3.090835], [5.702476, 7.285888, 4.044023], [8.388329, 2.792025, 3.698488], [5.537203, -0.396481, 4.62384], [7.786234, 5.747152, 4.429705], [4.595137, 2.623832, 14.121074], [7.845072, -2.696611, 14.465281], [4.186675, 5.312118, 13.446861], [6.572019, 0.807673, 13.737916], [4.875614, -2.414121, 12.820307], [6.754508, 3.759265, 13.102801], [4.470474, 0.416529, 12.162537], [6.805645, 6.491872, 12.12966], [4.507492, 3.344932, 11.385585], [7.005262, -1.23435, 11.786763], [4.494111, 6.10783, 10.522432], [6.799856, 1.674132, 11.026197], [4.612922, -1.637473, 10.120601], [6.879594, 4.455121, 10.16402], [4.519158, 1.269457, 9.390467], [6.784933, 7.3659, 9.427158], [4.592809, 4.050794, 8.52072], [6.905587, -0.375936, 9.013126], [4.379604, 6.972433, 7.744306], [6.893171, 2.387178, 8.15423], [4.59496, -0.758168, 7.423407], [6.923016, 5.323507, 7.39106], [4.643921, 1.953328, 6.432672], [6.528853, 8.153957, 6.74075], [4.80938, 4.904591, 5.827777], [7.212649, 0.415109, 6.088612], [3.546973, 8.453495, 5.082936], [6.820645, 3.119097, 5.446581]]}, "relaxed_by_dft_angstrom": {"symbols": ["Ti", "Ti", "Ti", "Ti", "Ti", "Ti", "Ti", "Ti", "Ti", "Ti", "Ti", "Ti", "Ti", "Ti", "Ti", "Ti", "Ti", "Ti", "Ti", "Ti", "Ti", "Ti", "Ag", "Ti", "Ti", "Ti", "Ti", "Ti", "Ti", "Ti", "Ti", "Ti", "Ti", "Ti", "Ti", "Ti", "Ti", "Ti", "Ti", "Ti", "Ti", "Ti", "Ti", "Ti", "Ti", "Ti", "Ti", "Ti", "Ti", "Ti", "Ti", "Ti", "Ti", "Ti", "Ti", "Ti", "Ti", "Ti", "Ti", "Ti", "Ti", "Ti", "Ti", "Ti", "Ti", "Ti", "Ti", "Ti", "Ti", "Ti", "Ti", "Ti", "Ti", "Ti", "Ti", "Ti", "Ti", "Ti", "Ti", "Ti", "Ti", "Ti", "Ti", "Ti", "Ti", "Ti", "Ti", "Ti", "Ti", "Ti", "Ti", "Ti", "Ti", "Ti", "Ti", "Ti", "Ti", "Ti", "Ti", "Ti", "Ti", "Ti", "Ti", "Ti", "Ti", "Ti", "Ti", "Ti", "Ti", "Ti", "Ti", "Ti"], "cell": [[9.2738, 0.0, 0.0], [0.0, 10.582654, 0.0], [2.086605, -4.938572, 19.524311]], "positions": [[8.276766, -0.009, 15.129853], [10.493959, 6.104349, 14.908594], [7.598554, 2.8488, 15.843254], [10.340564, -1.562351, 15.543252], [7.990919, 5.671224, 16.444409], [10.257212, 1.177215, 16.438498], [7.948006, -2.047643, 17.215679], [10.090333, 4.05431, 16.886239], [7.909569, 0.762515, 17.982428], [10.292511, -3.692212, 17.648102], [7.834155, 3.640024, 18.57582], [10.223338, -0.889283, 18.407919], [7.945322, -4.107439, 19.278935], [10.205385, 2.025349, 19.104513], [1.177548, 3.597137, 0.467103], [3.435557, 9.784326, 0.234707], [1.16233, 6.638761, 1.18721], [3.587701, 2.023347, 0.96492], [1.100951, 9.395465, 1.898386], [3.468625, 4.937015, 1.616354], [1.300017, 1.683128, 2.623499], [3.464297, 7.780333, 2.374693], [1.151568, 4.511347, 3.159966], [3.396711, 0.043401, 3.082786], [1.059055, 7.23489, 3.974379], [3.799616, 2.813624, 3.723116], [0.913486, -0.377355, 4.618306], [3.204893, 5.7752, 4.439579], [9.231912, 2.617775, 14.125472], [3.212458, -2.704489, 14.469981], [8.82635, 5.308749, 13.44832], [1.93672, 0.807963, 13.737484], [9.511831, -2.419815, 12.818088], [2.119171, 3.761635, 13.109842], [9.109949, 0.414751, 12.16393], [2.173202, 6.491677, 12.127483], [9.148473, 3.343057, 11.394702], [2.3685, -1.234133, 11.783072], [9.130827, 6.109508, 10.535224], [2.166775, 1.675225, 11.024779], [9.248452, -1.639723, 10.119888], [2.246852, 4.462611, 10.158224], [9.157148, 1.269855, 9.391948], [2.148076, 7.369262, 9.418617], [9.237999, 4.056106, 8.534566], [2.266864, -0.378442, 9.009592], [9.025677, 6.951707, 7.761313], [2.259007, 2.387932, 8.15432], [9.233577, -0.764505, 7.420403], [2.267643, 5.310605, 7.370809], [9.298691, 1.961724, 6.446216], [1.861127, 8.145893, 6.70436], [9.407383, 4.870044, 5.841517], [2.579433, 0.428802, 6.086064], [8.21955, 8.425633, 5.094556], [2.187635, 3.133087, 5.435722], [3.628964, -0.014977, 15.140208], [5.852224, 6.1105, 14.911989], [2.968517, 2.850971, 15.85081], [5.71266, -1.553005, 15.541295], [3.350007, 5.663807, 16.453374], [5.592617, 1.183725, 16.44172], [3.31747, -2.034396, 17.200948], [5.462631, 4.060912, 16.889586], [3.269757, 0.749107, 18.04393], [5.642141, -3.691697, 17.650419], [3.193109, 3.639836, 18.554447], [5.589234, -0.87814, 18.412706], [3.305598, -4.097183, 19.307776], [5.574904, 2.033049, 19.102389], [5.809651, 3.688409, 0.489248], [8.084517, 9.780308, 0.232826], [5.799476, 6.559557, 1.179462], [8.1589, 2.013498, 0.984891], [5.738367, 9.420626, 1.872261], [8.116156, 4.91834, 1.60645], [5.932231, 1.647729, 2.684245], [8.042413, 7.777761, 2.355724], [5.787462, 4.523567, 3.13133], [8.035184, 0.024376, 3.087734], [5.692554, 7.286516, 4.057608], [8.375383, 2.800229, 3.711022], [5.54423, -0.39877, 4.629449], [7.761764, 5.762001, 4.445321], [4.593198, 2.61681, 14.12663], [7.845588, -2.69875, 14.464359], [4.19134, 5.308968, 13.445403], [6.573141, 0.806268, 13.740982], [4.873318, -2.418865, 12.817661], [6.755502, 3.759468, 13.111642], [4.473151, 0.41567, 12.168445], [6.805613, 6.490351, 12.133372], [4.506154, 3.34332, 11.394384], [7.00608, -1.233449, 11.786637], [4.493548, 6.109804, 10.530527], [6.802617, 1.676751, 11.028047], [4.61264, -1.633434, 10.120714], [6.881435, 4.455561, 10.169174], [4.520429, 1.2703, 9.393823], [6.780854, 7.366466, 9.431743], [4.597773, 4.056012, 8.525693], [6.905449, -0.374709, 9.013096], [4.378074, 6.964411, 7.745553], [6.893772, 2.390717, 8.157036], [4.595946, -0.76756, 7.432469], [6.915299, 5.309811, 7.403848], [4.657572, 1.949638, 6.447025], [6.5291, 8.14866, 6.749488], [4.795309, 4.902393, 5.84501], [7.218124, 0.413017, 6.093644], [3.543447, 8.453446, 5.101256], [6.815674, 3.097797, 5.431423]]}}, {"cell": "Σ13(31-40) tilt boundary with one Ag", "site": "in place of one Ti, 0.0 Å from site 9, 12 neighbours at 2.72–3.23 Å and the next at 3.95", "energy_from_the_grain_eV": -0.099, "k_mesh": [4, 3, 2], "energy_eV": -285578.2516276393, "stress_GPa": [[-3.2627, -0.0628, -0.1621], [-0.0628, -0.3922, 0.0546], [-0.1621, 0.0546, -0.6218]], "total_site_moment_bohr_magnetons": 0.0, "start_made_by": "relaxation in the learned potential PET-MAD", "start_angstrom": {"symbols": ["Ti", "Ti", "Ti", "Ti", "Ti", "Ti", "Ti", "Ti", "Ti", "Ti", "Ti", "Ti", "Ti", "Ti", "Ti", "Ti", "Ti", "Ti", "Ti", "Ti", "Ti", "Ti", "Ti", "Ti", "Ti", "Ti", "Ti", "Ti", "Ti", "Ti", "Ti", "Ti", "Ti", "Ti", "Ti", "Ag", "Ti", "Ti", "Ti", "Ti", "Ti", "Ti", "Ti", "Ti", "Ti", "Ti", "Ti", "Ti", "Ti", "Ti", "Ti", "Ti", "Ti", "Ti", "Ti", "Ti", "Ti", "Ti", "Ti", "Ti", "Ti", "Ti", "Ti", "Ti", "Ti", "Ti", "Ti", "Ti", "Ti", "Ti", "Ti", "Ti", "Ti", "Ti", "Ti", "Ti", "Ti", "Ti", "Ti", "Ti", "Ti", "Ti", "Ti", "Ti", "Ti", "Ti", "Ti", "Ti", "Ti", "Ti", "Ti", "Ti", "Ti", "Ti", "Ti", "Ti", "Ti", "Ti", "Ti", "Ti", "Ti", "Ti", "Ti", "Ti", "Ti", "Ti", "Ti", "Ti", "Ti", "Ti", "Ti", "Ti"], "cell": [[9.2738, 0.0, 0.0], [0.0, 10.582654, 0.0], [2.086605, -4.938572, 19.524311]], "positions": [[8.286759, -0.013473, 15.112122], [10.466991, 6.137989, 14.949527], [7.623481, 2.846807, 15.84883], [10.364757, -1.556514, 15.536706], [7.993705, 5.668651, 16.450071], [10.251706, 1.189099, 16.413199], [7.957205, -2.043959, 17.196706], [10.102534, 4.074815, 16.885716], [7.914649, 0.762919, 17.980092], [10.287491, -3.690122, 17.670597], [7.833079, 3.659514, 18.560741], [10.22607, -0.877259, 18.404432], [7.948698, -4.083451, 19.308081], [10.214464, 2.045753, 19.084681], [1.179237, 3.672404, 0.473856], [3.447197, 9.79441, 0.24281], [1.170046, 6.596481, 1.154564], [3.557958, 2.05036, 0.992944], [1.109484, 9.39919, 1.88873], [3.482482, 4.946386, 1.574037], [1.299063, 1.649654, 2.673825], [3.444408, 7.750995, 2.360817], [1.145958, 4.531333, 3.144825], [3.399361, 0.036463, 3.1084], [1.050627, 7.276779, 4.016321], [3.789822, 2.857832, 3.714501], [0.899012, -0.395169, 4.639109], [3.123484, 5.725359, 4.439055], [9.271295, 2.629986, 14.121758], [3.234354, -2.726214, 14.491401], [8.83887, 5.285809, 13.44967], [1.93813, 0.790658, 13.718733], [9.476538, -2.363198, 12.807874], [2.143571, 3.775498, 13.046764], [9.099022, 0.425193, 12.143542], [2.160843, 6.480814, 12.153167], [9.115907, 3.307328, 11.3873], [2.34301, -1.274941, 11.735411], [9.125483, 6.128637, 10.570547], [2.159875, 1.680143, 11.037012], [9.212401, -1.610339, 10.109758], [2.23345, 4.395137, 10.190218], [9.155502, 1.2839, 9.370933], [2.148412, 7.432613, 9.447937], [9.231669, 4.065957, 8.549917], [2.267769, -0.38632, 9.040341], [9.029814, 6.959546, 7.800439], [2.248673, 2.403628, 8.152641], [9.250367, -0.763035, 7.409], [2.281292, 5.317575, 7.444199], [9.2667, 1.968238, 6.447389], [1.883312, 8.130218, 6.740539], [9.467072, 4.919143, 5.841322], [2.559177, 0.412333, 6.10656], [8.186701, 8.407108, 5.10603], [2.16123, 3.102576, 5.433405], [3.635922, -0.030264, 15.123367], [5.854141, 6.116772, 14.911888], [2.963313, 2.865129, 15.813511], [5.716351, -1.55669, 15.529367], [3.349243, 5.680152, 16.439756], [5.616408, 1.177809, 16.414242], [3.317417, -2.037932, 17.200432], [5.453549, 4.056386, 16.862714], [3.27738, 0.777087, 17.981386], [5.646658, -3.689905, 17.658268], [3.199131, 3.657806, 18.552057], [5.589452, -0.88242, 18.401919], [3.31416, -4.084505, 19.309104], [5.581982, 2.041073, 19.082607], [5.816459, 3.669619, 0.472077], [8.084592, 9.793539, 0.253974], [5.808002, 6.591644, 1.159644], [8.195517, 2.052085, 0.996998], [5.742386, 9.400394, 1.891479], [8.118846, 4.947838, 1.573742], [5.934413, 1.646809, 2.676227], [8.077903, 7.755484, 2.364895], [5.780884, 4.528578, 3.147036], [8.036569, 0.035598, 3.108388], [5.687935, 7.270387, 4.029163], [8.426438, 2.858817, 3.711443], [5.539401, -0.403129, 4.639836], [7.767722, 5.724867, 4.42993], [4.590377, 2.577291, 14.101276], [7.865372, -2.713562, 14.461548], [4.239929, 5.243516, 13.465871], [6.574975, 0.794656, 13.715864], [4.874618, -2.40718, 12.807293], [6.770494, 3.735054, 13.132026], [4.449551, 0.384645, 12.156029], [6.803366, 6.470132, 12.135329], [4.531922, 3.313517, 11.395508], [6.995121, -1.2435, 11.79251], [4.478426, 6.091377, 10.591404], [6.791056, 1.63022, 11.006568], [4.639627, -1.611082, 10.100821], [6.87792, 4.47435, 10.165078], [4.50716, 1.273446, 9.376199], [6.76836, 7.326358, 9.444313], [4.589335, 4.067008, 8.554686], [6.900067, -0.375036, 8.973297], [4.380963, 6.957387, 7.805825], [6.878926, 2.404167, 8.165054], [4.571432, -0.776834, 7.417897], [6.929959, 5.305721, 7.378618], [4.638043, 1.95054, 6.447241], [6.51593, 8.138101, 6.753221], [4.804128, 4.905004, 5.846722], [7.206169, 0.409789, 6.105749], [3.550394, 8.411349, 5.097877], [6.79252, 3.093786, 5.428872]]}, "relaxed_by_dft_angstrom": {"symbols": ["Ti", "Ti", "Ti", "Ti", "Ti", "Ti", "Ti", "Ti", "Ti", "Ti", "Ti", "Ti", "Ti", "Ti", "Ti", "Ti", "Ti", "Ti", "Ti", "Ti", "Ti", "Ti", "Ti", "Ti", "Ti", "Ti", "Ti", "Ti", "Ti", "Ti", "Ti", "Ti", "Ti", "Ti", "Ti", "Ag", "Ti", "Ti", "Ti", "Ti", "Ti", "Ti", "Ti", "Ti", "Ti", "Ti", "Ti", "Ti", "Ti", "Ti", "Ti", "Ti", "Ti", "Ti", "Ti", "Ti", "Ti", "Ti", "Ti", "Ti", "Ti", "Ti", "Ti", "Ti", "Ti", "Ti", "Ti", "Ti", "Ti", "Ti", "Ti", "Ti", "Ti", "Ti", "Ti", "Ti", "Ti", "Ti", "Ti", "Ti", "Ti", "Ti", "Ti", "Ti", "Ti", "Ti", "Ti", "Ti", "Ti", "Ti", "Ti", "Ti", "Ti", "Ti", "Ti", "Ti", "Ti", "Ti", "Ti", "Ti", "Ti", "Ti", "Ti", "Ti", "Ti", "Ti", "Ti", "Ti", "Ti", "Ti", "Ti", "Ti"], "cell": [[9.2738, 0.0, 0.0], [0.0, 10.582654, 0.0], [2.086605, -4.938572, 19.524311]], "positions": [[8.275885, -0.008413, 15.128538], [10.459028, 6.131556, 14.930223], [7.625968, 2.855375, 15.854442], [10.36001, -1.572311, 15.523313], [7.982774, 5.678709, 16.465464], [10.259117, 1.17799, 16.412834], [7.948435, -2.053933, 17.18723], [10.098719, 4.071782, 16.885205], [7.917387, 0.760112, 17.987072], [10.290232, -3.692257, 17.66369], [7.83232, 3.656072, 18.56238], [10.223883, -0.886159, 18.39242], [7.9498, -4.083883, 19.309486], [10.218212, 2.045454, 19.086676], [1.179705, 3.664781, 0.462802], [3.449146, 9.791485, 0.247015], [1.172223, 6.592107, 1.157025], [3.553701, 2.046461, 0.991635], [1.11374, 9.393386, 1.887594], [3.480342, 4.937644, 1.568204], [1.296106, 1.646176, 2.669343], [3.447262, 7.745188, 2.36322], [1.143556, 4.524629, 3.142942], [3.399325, 0.03228, 3.111274], [1.056557, 7.278791, 4.025214], [3.787545, 2.854518, 3.716872], [0.897947, -0.393844, 4.642015], [3.128463, 5.724416, 4.429311], [9.273063, 2.609467, 14.11628], [3.241124, -2.72961, 14.469166], [8.809275, 5.268165, 13.490304], [1.940839, 0.782761, 13.707055], [9.439816, -2.375873, 12.804653], [2.131986, 3.811532, 13.042053], [9.097598, 0.414384, 12.151139], [2.17929, 6.496683, 12.173247], [9.106776, 3.313385, 11.390441], [2.349539, -1.272042, 11.729924], [9.138419, 6.133364, 10.589892], [2.156624, 1.68038, 11.036849], [9.198188, -1.595644, 10.103087], [2.248047, 4.404371, 10.191151], [9.152431, 1.281137, 9.370766], [2.139335, 7.428719, 9.442958], [9.225839, 4.080697, 8.553808], [2.262015, -0.377528, 9.021665], [9.036639, 6.964623, 7.783406], [2.24538, 2.409933, 8.159644], [9.23021, -0.760012, 7.409561], [2.289858, 5.322375, 7.449495], [9.271337, 1.98437, 6.449727], [1.898852, 8.137364, 6.752354], [9.474668, 4.916575, 5.843663], [2.558593, 0.416985, 6.118099], [8.187191, 8.408207, 5.101763], [2.169305, 3.103325, 5.43951], [3.633898, -0.026957, 15.118353], [5.851631, 6.12276, 14.935005], [2.941293, 2.851367, 15.802502], [5.722222, -1.556981, 15.517909], [3.33942, 5.675676, 16.41997], [5.619622, 1.185508, 16.419544], [3.319628, -2.041292, 17.188043], [5.44906, 4.054078, 16.851716], [3.279205, 0.765929, 17.984716], [5.641809, -3.698966, 17.668126], [3.20467, 3.65438, 18.545302], [5.59138, -0.882752, 18.392301], [3.307678, -4.0923, 19.299925], [5.584194, 2.034937, 19.086459], [5.813275, 3.662108, 0.471137], [8.084825, 9.786833, 0.251462], [5.809331, 6.586878, 1.164725], [8.197471, 2.050555, 0.994021], [5.744937, 9.394603, 1.898135], [8.119532, 4.938983, 1.562265], [5.933756, 1.647737, 2.668931], [8.079593, 7.746936, 2.364586], [5.780465, 4.532006, 3.146552], [8.038983, 0.030996, 3.102651], [5.691879, 7.277098, 4.046857], [8.419531, 2.853999, 3.713326], [5.5386, -0.388728, 4.64457], [7.775408, 5.722774, 4.420463], [4.570053, 2.57632, 14.112464], [7.867775, -2.690579, 14.445969], [4.264498, 5.264198, 13.46135], [6.57207, 0.806404, 13.717437], [4.86398, -2.400808, 12.80566], [6.762336, 3.730697, 13.153592], [4.45455, 0.389422, 12.142633], [6.806785, 6.469664, 12.127437], [4.544595, 3.298366, 11.406053], [6.989719, -1.243434, 11.792269], [4.481779, 6.09043, 10.591984], [6.798656, 1.63594, 11.007459], [4.63224, -1.626085, 10.090299], [6.87772, 4.481301, 10.17377], [4.504185, 1.273164, 9.374953], [6.784215, 7.32999, 9.458056], [4.603779, 4.056665, 8.533668], [6.893918, -0.369397, 8.987968], [4.398143, 6.951123, 7.814366], [6.888529, 2.40065, 8.172443], [4.578364, -0.769147, 7.410105], [6.935504, 5.319052, 7.368177], [4.640291, 1.954804, 6.45719], [6.536538, 8.15079, 6.775919], [4.799083, 4.909466, 5.850733], [7.211047, 0.417591, 6.09947], [3.547261, 8.413685, 5.098528], [6.787949, 3.099836, 5.432643]]}}, {"cell": "Σ13(31-40) tilt boundary with one Ag", "site": "in place of one Ti, 0.0 Å from site 17, 12 neighbours at 2.71–3.04 Å and the next at 4.11", "energy_from_the_grain_eV": 0.008, "k_mesh": [4, 3, 2], "energy_eV": -285578.1476376081, "stress_GPa": [[-3.1046, -0.0261, -0.2378], [-0.0261, -0.2654, -0.1003], [-0.2378, -0.1003, -0.8613]], "total_site_moment_bohr_magnetons": 0.0, "start_made_by": "relaxation in the learned potential PET-MAD", "start_angstrom": {"symbols": ["Ti", "Ti", "Ti", "Ti", "Ag", "Ti", "Ti", "Ti", "Ti", "Ti", "Ti", "Ti", "Ti", "Ti", "Ti", "Ti", "Ti", "Ti", "Ti", "Ti", "Ti", "Ti", "Ti", "Ti", "Ti", "Ti", "Ti", "Ti", "Ti", "Ti", "Ti", "Ti", "Ti", "Ti", "Ti", "Ti", "Ti", "Ti", "Ti", "Ti", "Ti", "Ti", "Ti", "Ti", "Ti", "Ti", "Ti", "Ti", "Ti", "Ti", "Ti", "Ti", "Ti", "Ti", "Ti", "Ti", "Ti", "Ti", "Ti", "Ti", "Ti", "Ti", "Ti", "Ti", "Ti", "Ti", "Ti", "Ti", "Ti", "Ti", "Ti", "Ti", "Ti", "Ti", "Ti", "Ti", "Ti", "Ti", "Ti", "Ti", "Ti", "Ti", "Ti", "Ti", "Ti", "Ti", "Ti", "Ti", "Ti", "Ti", "Ti", "Ti", "Ti", "Ti", "Ti", "Ti", "Ti", "Ti", "Ti", "Ti", "Ti", "Ti", "Ti", "Ti", "Ti", "Ti", "Ti", "Ti", "Ti", "Ti", "Ti", "Ti"], "cell": [[9.2738, 0.0, 0.0], [0.0, 10.582654, 0.0], [2.086605, -4.938572, 19.524311]], "positions": [[8.264827, 0.011217, 15.137971], [10.467311, 6.135519, 14.921252], [7.668304, 2.925934, 15.778205], [10.366208, -1.5026, 15.521067], [7.971825, 5.764705, 16.533557], [10.240923, 1.249867, 16.411385], [7.948506, -1.983504, 17.183934], [10.160578, 4.123375, 16.957631], [7.913306, 0.815302, 17.978352], [10.311274, -3.638432, 17.678992], [7.85921, 3.691518, 18.611061], [10.217948, -0.843626, 18.380316], [7.938584, -4.116009, 19.321652], [10.225842, 2.078487, 19.084893], [1.176053, 3.67036, 0.450876], [3.444048, 9.814163, 0.275969], [1.174686, 6.587301, 1.156941], [3.557069, 2.060726, 0.984806], [1.115315, 9.37722, 1.914482], [3.485131, 4.947662, 1.562579], [1.290182, 1.628683, 2.659], [3.447767, 7.745907, 2.367061], [1.149486, 4.508681, 3.129114], [3.401767, 0.034413, 3.120871], [1.050758, 7.250922, 4.021878], [3.791734, 2.848536, 3.708896], [0.902973, -0.414396, 4.647047], [3.131584, 5.706277, 4.419952], [9.214586, 2.562251, 14.06062], [3.209954, -2.699673, 14.465732], [8.763179, 5.271146, 13.517697], [1.955027, 0.820481, 13.712373], [9.501154, -2.452883, 12.84051], [2.104207, 3.778706, 13.112138], [9.10818, 0.375333, 12.160475], [2.163051, 6.472272, 12.138505], [9.149858, 3.328798, 11.369413], [2.36289, -1.249505, 11.790147], [9.121994, 6.073748, 10.55616], [2.15404, 1.658037, 11.024925], [9.245191, -1.674376, 10.13182], [2.244821, 4.447639, 10.149783], [9.151156, 1.239028, 9.382717], [2.142705, 7.337992, 9.4368], [9.229756, 4.02951, 8.528696], [2.263199, -0.406067, 9.022681], [9.023792, 6.929005, 7.777299], [2.24508, 2.364787, 8.159899], [9.225878, -0.79914, 7.428161], [2.287762, 5.285917, 7.379196], [9.271284, 1.933104, 6.44479], [1.877724, 8.117567, 6.741508], [9.453931, 4.884607, 5.82371], [2.562498, 0.38703, 6.118009], [8.185508, 8.394672, 5.099193], [2.159148, 3.070335, 5.424651], [3.64071, 0.017694, 15.130964], [5.849448, 6.173976, 14.919694], [2.994758, 2.888933, 15.841004], [5.707896, -1.517916, 15.535865], [3.34369, 5.693512, 16.462291], [5.632474, 1.256185, 16.407895], [3.312957, -2.019935, 17.19924], [5.492023, 4.10454, 16.905593], [3.282542, 0.785744, 17.974291], [5.596723, -3.649217, 17.695345], [3.227204, 3.663397, 18.561217], [5.59274, -0.842697, 18.383928], [3.300994, -4.077467, 19.314691], [5.589633, 2.075317, 19.09243], [5.813451, 3.661915, 0.437678], [8.106644, 9.804814, 0.266607], [5.811161, 6.588224, 1.155224], [8.179873, 2.066207, 0.982582], [5.749419, 9.396782, 1.885807], [8.118398, 4.94685, 1.560593], [5.927651, 1.632182, 2.659985], [8.076704, 7.745705, 2.367098], [5.786664, 4.50747, 3.128235], [8.039211, 0.035496, 3.117402], [5.687564, 7.253041, 4.02553], [8.43156, 2.848137, 3.709506], [5.541799, -0.419322, 4.640905], [7.766271, 5.70686, 4.421398], [4.604103, 2.635275, 14.120578], [7.839859, -2.674355, 14.494582], [4.178919, 5.31591, 13.466559], [6.581592, 0.811249, 13.719289], [4.871983, -2.422535, 12.8251], [6.746985, 3.736886, 13.022942], [4.472029, 0.407649, 12.15599], [6.812659, 6.489856, 12.162895], [4.490286, 3.32439, 11.386922], [7.000441, -1.247224, 11.787291], [4.493796, 6.089096, 10.549658], [6.79998, 1.660256, 11.013506], [4.606661, -1.659898, 10.124132], [6.874394, 4.437528, 10.153461], [4.510527, 1.248298, 9.386997], [6.782723, 7.343473, 9.437642], [4.592372, 4.028817, 8.52645], [6.901866, -0.405275, 9.019763], [4.386896, 6.93165, 7.775086], [6.884225, 2.363547, 8.152833], [4.589728, -0.793672, 7.426424], [6.923063, 5.287006, 7.38534], [4.633807, 1.93434, 6.443484], [6.515773, 8.117881, 6.741586], [4.820438, 4.886979, 5.822096], [7.200797, 0.386015, 6.113349], [3.544457, 8.394646, 5.099302], [6.797228, 3.071734, 5.423619]]}, "relaxed_by_dft_angstrom": {"symbols": ["Ti", "Ti", "Ti", "Ti", "Ag", "Ti", "Ti", "Ti", "Ti", "Ti", "Ti", "Ti", "Ti", "Ti", "Ti", "Ti", "Ti", "Ti", "Ti", "Ti", "Ti", "Ti", "Ti", "Ti", "Ti", "Ti", "Ti", "Ti", "Ti", "Ti", "Ti", "Ti", "Ti", "Ti", "Ti", "Ti", "Ti", "Ti", "Ti", "Ti", "Ti", "Ti", "Ti", "Ti", "Ti", "Ti", "Ti", "Ti", "Ti", "Ti", "Ti", "Ti", "Ti", "Ti", "Ti", "Ti", "Ti", "Ti", "Ti", "Ti", "Ti", "Ti", "Ti", "Ti", "Ti", "Ti", "Ti", "Ti", "Ti", "Ti", "Ti", "Ti", "Ti", "Ti", "Ti", "Ti", "Ti", "Ti", "Ti", "Ti", "Ti", "Ti", "Ti", "Ti", "Ti", "Ti", "Ti", "Ti", "Ti", "Ti", "Ti", "Ti", "Ti", "Ti", "Ti", "Ti", "Ti", "Ti", "Ti", "Ti", "Ti", "Ti", "Ti", "Ti", "Ti", "Ti", "Ti", "Ti", "Ti", "Ti", "Ti", "Ti"], "cell": [[9.2738, 0.0, 0.0], [0.0, 10.582654, 0.0], [2.086605, -4.938572, 19.524311]], "positions": [[8.246996, 0.005047, 15.146728], [10.522078, 6.11874, 14.906674], [7.66923, 2.869002, 15.783436], [10.362272, -1.517803, 15.504318], [8.00609, 5.712908, 16.440204], [10.252122, 1.225391, 16.414087], [7.942866, -1.979446, 17.170742], [10.160998, 4.110126, 16.94303], [7.91423, 0.812176, 17.975557], [10.314782, -3.661678, 17.6652], [7.853242, 3.710931, 18.605967], [10.233693, -0.854129, 18.372634], [7.965579, -4.11624, 19.340398], [10.230943, 2.065316, 19.082986], [1.187359, 3.671284, 0.458017], [3.435764, 9.809584, 0.285329], [1.180112, 6.598379, 1.160224], [3.571541, 2.067961, 0.991133], [1.119179, 9.386346, 1.927927], [3.495011, 4.950499, 1.558473], [1.296965, 1.6286, 2.649222], [3.451362, 7.747428, 2.375008], [1.153737, 4.515237, 3.130764], [3.405458, 0.04019, 3.127499], [1.052052, 7.251766, 4.036359], [3.788239, 2.851738, 3.705149], [0.906567, -0.406254, 4.649528], [3.127479, 5.706719, 4.425496], [9.218099, 2.565944, 14.089186], [3.199156, -2.678656, 14.445594], [8.760185, 5.27951, 13.528071], [1.955036, 0.824322, 13.710469], [9.488997, -2.459589, 12.825667], [2.093662, 3.772614, 13.098298], [9.096318, 0.379392, 12.162448], [2.167344, 6.468592, 12.1398], [9.139123, 3.323904, 11.379341], [2.347693, -1.24682, 11.776015], [9.112842, 6.069154, 10.563462], [2.141572, 1.654003, 11.018451], [9.226016, -1.667993, 10.128525], [2.237793, 4.441901, 10.144462], [9.140312, 1.239491, 9.384818], [2.135207, 7.340697, 9.445145], [9.223357, 4.029857, 8.529931], [2.252056, -0.40536, 9.015699], [9.025179, 6.928647, 7.785332], [2.240909, 2.366463, 8.156872], [9.215374, -0.794305, 7.424539], [2.285656, 5.290623, 7.383077], [9.270982, 1.938221, 6.445692], [1.886165, 8.119787, 6.754868], [9.451001, 4.88772, 5.827868], [2.561287, 0.38968, 6.117766], [8.185268, 8.394964, 5.101233], [2.15691, 3.072826, 5.426194], [3.620001, 0.02415, 15.151028], [5.823661, 6.219947, 14.9192], [2.972115, 2.899052, 15.839054], [5.698752, -1.509056, 15.519813], [3.369141, 5.69966, 16.478332], [5.618275, 1.255432, 16.415676], [3.320246, -2.039378, 17.189194], [5.485825, 4.092007, 16.87237], [3.287733, 0.782675, 17.990522], [5.662503, -3.666725, 17.676806], [3.231314, 3.656032, 18.563511], [5.595239, -0.845533, 18.385533], [3.322853, -4.066406, 19.297496], [5.597257, 2.063885, 19.099481], [5.827172, 3.664463, 0.437003], [8.133292, 9.795576, 0.288512], [5.820794, 6.593233, 1.15821], [8.202909, 2.067307, 0.993129], [5.753622, 9.397001, 1.899622], [8.12959, 4.944853, 1.553482], [5.937944, 1.644717, 2.669837], [8.085256, 7.745126, 2.37471], [5.793027, 4.51202, 3.124087], [8.041427, 0.040426, 3.127887], [5.688624, 7.256767, 4.029119], [8.43564, 2.849944, 3.707624], [5.541879, -0.412977, 4.642243], [7.764338, 5.707516, 4.420942], [4.596779, 2.628687, 14.125512], [7.827886, -2.673921, 14.488219], [4.17731, 5.308191, 13.464638], [6.57569, 0.824693, 13.713549], [4.856599, -2.419296, 12.81492], [6.743358, 3.761894, 13.05235], [4.453603, 0.404438, 12.154936], [6.814707, 6.496497, 12.161807], [4.482255, 3.320029, 11.395704], [6.986533, -1.239722, 11.789363], [4.482384, 6.083575, 10.54841], [6.78823, 1.662255, 11.013534], [4.593289, -1.66024, 10.119643], [6.863231, 4.437094, 10.156044], [4.500726, 1.249912, 9.386549], [6.779061, 7.342398, 9.446893], [4.589689, 4.028494, 8.5224], [6.889775, -0.403347, 9.01955], [4.389114, 6.933524, 7.783875], [6.879545, 2.362783, 8.154217], [4.58201, -0.787134, 7.42118], [6.919774, 5.291895, 7.386538], [4.633738, 1.942088, 6.438119], [6.521824, 8.120806, 6.751875], [4.819106, 4.894023, 5.821506], [7.199265, 0.388808, 6.113046], [3.546066, 8.394148, 5.101801], [6.79708, 3.074783, 5.425711]]}}, {"cell": "Σ13(31-40) tilt boundary with one Ag", "site": "interstitial, 12 neighbours at 2.62–3.35 Å and the next at 3.76", "energy_from_the_grain_eV": 0.533, "k_mesh": [4, 3, 2], "energy_eV": -288081.9000926601, "stress_GPa": [[-3.8318, 0.0477, -0.3422], [0.0477, -1.5701, -0.1703], [-0.3422, -0.1703, -2.3005]], "total_site_moment_bohr_magnetons": 0.0, "start_made_by": "relaxation in the learned potential PET-MAD", "start_angstrom": {"symbols": ["Ti", "Ti", "Ti", "Ti", "Ti", "Ti", "Ti", "Ti", "Ti", "Ti", "Ti", "Ti", "Ti", "Ti", "Ti", "Ti", "Ti", "Ti", "Ti", "Ti", "Ti", "Ti", "Ti", "Ti", "Ti", "Ti", "Ti", "Ti", "Ti", "Ti", "Ti", "Ti", "Ti", "Ti", "Ti", "Ti", "Ti", "Ti", "Ti", "Ti", "Ti", "Ti", "Ti", "Ti", "Ti", "Ti", "Ti", "Ti", "Ti", "Ti", "Ti", "Ti", "Ti", "Ti", "Ti", "Ti", "Ti", "Ti", "Ti", "Ti", "Ti", "Ti", "Ti", "Ti", "Ti", "Ti", "Ti", "Ti", "Ti", "Ti", "Ti", "Ti", "Ti", "Ti", "Ti", "Ti", "Ti", "Ti", "Ti", "Ti", "Ti", "Ti", "Ti", "Ti", "Ti", "Ti", "Ti", "Ti", "Ti", "Ti", "Ti", "Ti", "Ti", "Ti", "Ti", "Ti", "Ti", "Ti", "Ti", "Ti", "Ti", "Ti", "Ti", "Ti", "Ti", "Ti", "Ti", "Ti", "Ti", "Ti", "Ti", "Ti", "Ag"], "cell": [[9.2738, 0.0, 0.0], [0.0, 10.582654, 0.0], [2.086605, -4.938572, 19.524311]], "positions": [[8.15819, -0.001322, 15.122593], [10.316894, 6.574062, 14.966344], [7.791654, 2.969577, 15.860948], [10.31439, -1.331417, 15.502724], [8.033446, 5.664834, 16.443064], [10.192899, 1.355832, 16.363671], [7.968864, -2.078977, 17.136175], [10.221715, 4.087662, 17.407144], [7.951066, 0.799548, 17.934197], [10.276433, -3.641033, 17.750306], [7.837966, 3.644353, 18.632492], [10.216758, -0.843014, 18.377302], [7.966583, -4.099906, 19.28053], [10.279811, 2.021687, 19.146523], [1.172746, 3.632478, 0.439483], [3.499521, 9.825806, 0.325542], [1.195916, 6.523224, 1.205903], [3.559928, 2.058746, 0.980291], [1.136962, 9.373359, 1.972682], [3.491433, 4.915625, 1.532577], [1.287544, 1.596945, 2.663188], [3.452499, 7.727139, 2.327555], [1.159306, 4.453435, 3.109939], [3.406316, 0.028408, 3.147168], [1.046302, 7.214408, 4.033478], [3.794221, 2.829486, 3.693928], [0.904322, -0.438482, 4.649995], [3.131301, 5.68737, 4.367318], [10.352105, 3.969617, 14.939595], [3.150975, -2.60338, 14.430855], [8.801628, 5.396726, 13.307394], [1.860148, 0.86219, 13.686638], [9.450486, -2.372162, 12.785199], [2.11339, 3.619555, 12.642119], [9.085492, 0.269811, 11.955176], [2.027301, 6.456176, 12.157063], [9.107061, 3.330557, 11.091627], [2.313229, -1.250953, 11.762036], [9.080618, 6.065368, 10.453871], [2.122852, 1.602275, 10.9072], [9.194724, -1.736823, 10.055261], [2.214838, 4.417969, 10.028727], [9.106418, 1.200588, 9.284924], [2.125746, 7.316592, 9.401224], [9.193119, 4.03209, 8.41985], [2.226254, -0.44335, 8.974493], [8.999953, 6.907975, 7.718972], [2.219683, 2.349997, 8.104487], [9.204947, -0.833315, 7.371522], [2.272928, 5.276336, 7.300824], [9.255416, 1.906609, 6.388608], [1.873015, 8.097485, 6.722755], [9.445842, 4.869373, 5.769255], [2.546947, 0.364303, 6.117822], [8.157814, 8.365829, 5.077597], [2.15617, 3.039343, 5.396247], [3.623985, 0.043207, 15.141675], [5.777845, 6.117376, 14.918971], [3.176324, 2.724429, 16.260578], [5.654333, -1.55876, 15.55126], [3.285139, 5.640102, 16.473452], [5.662634, 1.244744, 16.352238], [3.276535, -2.104933, 17.184904], [5.570103, 4.133801, 16.911066], [3.296234, 0.667099, 17.985992], [5.647224, -3.699131, 17.659814], [3.32831, 3.690543, 18.769305], [5.611655, -0.896502, 18.355374], [3.312668, -4.111274, 19.316663], [5.59424, 2.01385, 19.057575], [5.82499, 3.660627, 0.421712], [8.099116, 9.797497, 0.419102], [5.816908, 6.550834, 1.156413], [8.188719, 2.060717, 1.019058], [5.756293, 9.369321, 1.953778], [8.125483, 4.918438, 1.573948], [5.91789, 1.597651, 2.648197], [8.08962, 7.731072, 2.378315], [5.783685, 4.469586, 3.107446], [8.030658, 0.025064, 3.174786], [5.675672, 7.222108, 4.013775], [8.420444, 2.827528, 3.702931], [5.530788, -0.430915, 4.65707], [7.760352, 5.686466, 4.385709], [4.442506, 2.639011, 14.099867], [7.736943, -2.669073, 14.405001], [3.994288, 5.301305, 13.526789], [6.407961, 0.719182, 13.694888], [4.799292, -2.43428, 12.807807], [6.577854, 3.853704, 13.116151], [4.388848, 0.412199, 12.138662], [6.732572, 6.482158, 12.079766], [4.50714, 3.2782, 11.320778], [6.917494, -1.26852, 11.717507], [4.406714, 6.050805, 10.61876], [6.762206, 1.640416, 11.011809], [4.559843, -1.671829, 10.103946], [6.822171, 4.459256, 10.122271], [4.504127, 1.215353, 9.339682], [6.704515, 7.290653, 9.391502], [4.572259, 4.034819, 8.483032], [6.872783, -0.431, 8.995554], [4.365947, 6.888272, 7.761466], [6.851719, 2.358009, 8.160562], [4.563221, -0.835978, 7.407776], [6.905772, 5.280357, 7.306349], [4.622348, 1.915835, 6.424576], [6.493057, 8.097348, 6.729514], [4.800881, 4.866899, 5.789284], [7.170953, 0.375675, 6.137543], [3.530749, 8.369804, 5.068296], [6.788303, 3.049487, 5.416817], [8.794155, 2.377051, 13.52601]]}, "relaxed_by_dft_angstrom": {"symbols": ["Ti", "Ti", "Ti", "Ti", "Ti", "Ti", "Ti", "Ti", "Ti", "Ti", "Ti", "Ti", "Ti", "Ti", "Ti", "Ti", "Ti", "Ti", "Ti", "Ti", "Ti", "Ti", "Ti", "Ti", "Ti", "Ti", "Ti", "Ti", "Ti", "Ti", "Ti", "Ti", "Ti", "Ti", "Ti", "Ti", "Ti", "Ti", "Ti", "Ti", "Ti", "Ti", "Ti", "Ti", "Ti", "Ti", "Ti", "Ti", "Ti", "Ti", "Ti", "Ti", "Ti", "Ti", "Ti", "Ti", "Ti", "Ti", "Ti", "Ti", "Ti", "Ti", "Ti", "Ti", "Ti", "Ti", "Ti", "Ti", "Ti", "Ti", "Ti", "Ti", "Ti", "Ti", "Ti", "Ti", "Ti", "Ti", "Ti", "Ti", "Ti", "Ti", "Ti", "Ti", "Ti", "Ti", "Ti", "Ti", "Ti", "Ti", "Ti", "Ti", "Ti", "Ti", "Ti", "Ti", "Ti", "Ti", "Ti", "Ti", "Ti", "Ti", "Ti", "Ti", "Ti", "Ti", "Ti", "Ti", "Ti", "Ti", "Ti", "Ti", "Ag"], "cell": [[9.2738, 0.0, 0.0], [0.0, 10.582654, 0.0], [2.086605, -4.938572, 19.524311]], "positions": [[8.145091, 0.045658, 15.130645], [10.348605, 6.647492, 14.918041], [7.73472, 2.96308, 15.861634], [10.308549, -1.284503, 15.483699], [8.071538, 5.637724, 16.355206], [10.230953, 1.366674, 16.361625], [7.979866, -2.062989, 17.141271], [10.194868, 4.082953, 17.332768], [7.962626, 0.81153, 17.947676], [10.273606, -3.647175, 17.737517], [7.826547, 3.658327, 18.647142], [10.220661, -0.82011, 18.387519], [7.965445, -4.113667, 19.294898], [10.269236, 2.044674, 19.163062], [1.176957, 3.640025, 0.448844], [3.478618, 9.825714, 0.336687], [1.203665, 6.536347, 1.214191], [3.571924, 2.063101, 0.976194], [1.122709, 9.380205, 1.973179], [3.498958, 4.909481, 1.535127], [1.296358, 1.606323, 2.651926], [3.448532, 7.733698, 2.347488], [1.160156, 4.470956, 3.114939], [3.404262, 0.034352, 3.147806], [1.05011, 7.225214, 4.067541], [3.793434, 2.826097, 3.68784], [0.906097, -0.43493, 4.643429], [3.139001, 5.680703, 4.361801], [10.293476, 4.013361, 14.963826], [3.138747, -2.530398, 14.415901], [8.753412, 5.436187, 13.341429], [1.895424, 0.875354, 13.659535], [9.453762, -2.388798, 12.767164], [2.160777, 3.660816, 12.68352], [9.071321, 0.24642, 11.978535], [2.059219, 6.423401, 12.185325], [9.110948, 3.329338, 11.154676], [2.304445, -1.279937, 11.743112], [9.104401, 6.036666, 10.463976], [2.117978, 1.58806, 10.912929], [9.178223, -1.74268, 10.022773], [2.227218, 4.374714, 10.026821], [9.098943, 1.208754, 9.281415], [2.136469, 7.302538, 9.426556], [9.204287, 4.019721, 8.41355], [2.212115, -0.448656, 8.974789], [9.00638, 6.903669, 7.73652], [2.222549, 2.326418, 8.078427], [9.193573, -0.817889, 7.359575], [2.275343, 5.282888, 7.299317], [9.25324, 1.913124, 6.367304], [1.894361, 8.09901, 6.754403], [9.44255, 4.870318, 5.776153], [2.546139, 0.353412, 6.100897], [8.156416, 8.352629, 5.095401], [2.158921, 3.033905, 5.391083], [3.607449, 0.077348, 15.169175], [5.792641, 6.110945, 14.920746], [3.137588, 2.78003, 16.11496], [5.649534, -1.566948, 15.567915], [3.303218, 5.656652, 16.479449], [5.655486, 1.258476, 16.366548], [3.268679, -2.096622, 17.186599], [5.530412, 4.136729, 16.921656], [3.291662, 0.722721, 17.991014], [5.671379, -3.690152, 17.648189], [3.319094, 3.662677, 18.732045], [5.608509, -0.888292, 18.353209], [3.325692, -4.11345, 19.308834], [5.604803, 2.012812, 19.068456], [5.836222, 3.65022, 0.424938], [8.093122, 9.801256, 0.415969], [5.823849, 6.557648, 1.174214], [8.204075, 2.058394, 1.015438], [5.742673, 9.365113, 1.966013], [8.123605, 4.923932, 1.572575], [5.923113, 1.601298, 2.634015], [8.089873, 7.729511, 2.407299], [5.788773, 4.470667, 3.112937], [8.02816, 0.036098, 3.186017], [5.67801, 7.21537, 4.035524], [8.417035, 2.831604, 3.688771], [5.528633, -0.429181, 4.652948], [7.7609, 5.67743, 4.395686], [4.541921, 2.626471, 14.090542], [7.701028, -2.634706, 14.400448], [3.915226, 5.307836, 13.624626], [6.438705, 0.692791, 13.686015], [4.809671, -2.450053, 12.796958], [6.577342, 3.880755, 13.120383], [4.377483, 0.378875, 12.142572], [6.736409, 6.45904, 12.075557], [4.525093, 3.257659, 11.315583], [6.906692, -1.301423, 11.679422], [4.405866, 6.007387, 10.624915], [6.762043, 1.607242, 11.01842], [4.537872, -1.692744, 10.090216], [6.83419, 4.441985, 10.093195], [4.488602, 1.209165, 9.34206], [6.70635, 7.284488, 9.411283], [4.575496, 4.012163, 8.46634], [6.854223, -0.438323, 8.976737], [4.371388, 6.871684, 7.789457], [6.85238, 2.348253, 8.141464], [4.543367, -0.834701, 7.397869], [6.908708, 5.275592, 7.309348], [4.62506, 1.904239, 6.409647], [6.50286, 8.092401, 6.754158], [4.792431, 4.858357, 5.79581], [7.163536, 0.364238, 6.126969], [3.539709, 8.353992, 5.076531], [6.781352, 3.0364, 5.406431], [8.825635, 2.321623, 13.558769]]}}, {"cell": "clean (10-11) twin boundary", "k_mesh": [4, 6, 1], "energy_eV": -210366.14538684112, "stress_GPa": [[1.9174, 0.0083, -0.1148], [0.0083, -0.379, 0.297], [-0.1148, 0.297, -0.4918]], "total_site_moment_bohr_magnetons": 0.0, "start_made_by": "relaxation in the learned potential PET-MAD", "start_angstrom": {"symbols": ["Ti", "Ti", "Ti", "Ti", "Ti", "Ti", "Ti", "Ti", "Ti", "Ti", "Ti", "Ti", "Ti", "Ti", "Ti", "Ti", "Ti", "Ti", "Ti", "Ti", "Ti", "Ti", "Ti", "Ti", "Ti", "Ti", "Ti", "Ti", "Ti", "Ti", "Ti", "Ti", "Ti", "Ti", "Ti", "Ti", "Ti", "Ti", "Ti", "Ti", "Ti", "Ti", "Ti", "Ti", "Ti", "Ti", "Ti", "Ti", "Ti", "Ti", "Ti", "Ti", "Ti", "Ti", "Ti", "Ti", "Ti", "Ti", "Ti", "Ti", "Ti", "Ti", "Ti", "Ti", "Ti", "Ti", "Ti", "Ti", "Ti", "Ti", "Ti", "Ti", "Ti", "Ti", "Ti", "Ti", "Ti", "Ti", "Ti", "Ti", "Ti", "Ti", "Ti", "Ti"], "cell": [[8.8053, -0.0, 0.0], [-1.46755, 5.287906, 0.0], [-0.073378, 0.969449, 31.313173]], "positions": [[3.486124, 5.436102, 23.640529], [3.490704, 1.723911, 25.576501], [2.013436, 4.234139, 25.853377], [0.542851, 2.951038, 27.968863], [3.483304, 5.728514, 27.950425], [2.016021, 4.259084, 30.094539], [0.551189, 1.717879, 30.318815], [3.560421, 4.540173, 1.024664], [2.095589, 1.998968, 1.24894], [0.628306, 0.529538, 3.393053], [3.568759, 3.307015, 3.374616], [2.098174, 2.023913, 5.490102], [3.556006, 4.534141, 5.766978], [0.625486, 0.82195, 7.702949], [2.029194, 2.969499, 23.308551], [0.556047, 1.35005, 21.420337], [3.504996, 4.187497, 21.060325], [2.030999, 2.549173, 19.199311], [2.048123, 5.394744, 18.825165], [3.50841, 3.748591, 16.974285], [2.059592, 1.309107, 16.595718], [2.052018, 4.948945, 14.74776], [0.6032, 2.509461, 14.369194], [2.063487, 0.863308, 12.518314], [2.080611, 3.708879, 12.144168], [0.606614, 2.070555, 10.283154], [3.555563, 4.908002, 9.923141], [2.082416, 3.288553, 8.034928], [6.421224, 5.436102, 23.640529], [6.425804, 1.723911, 25.576501], [4.948536, 4.234139, 25.853377], [3.477951, 2.951038, 27.968863], [6.418404, 5.728514, 27.950425], [4.951121, 4.259084, 30.094539], [3.486289, 1.717879, 30.318815], [6.495521, 4.540173, 1.024664], [5.030689, 1.998968, 1.24894], [3.563406, 0.529538, 3.393053], [6.503859, 3.307015, 3.374616], [5.033274, 2.023913, 5.490102], [6.491106, 4.534141, 5.766978], [3.560586, 0.82195, 7.702949], [4.964294, 2.969499, 23.308551], [3.491147, 1.35005, 21.420337], [6.440096, 4.187497, 21.060325], [4.966099, 2.549173, 19.199311], [4.983223, 5.394744, 18.825165], [6.44351, 3.748591, 16.974285], [4.994692, 1.309107, 16.595718], [4.987118, 4.948945, 14.74776], [3.5383, 2.509461, 14.369194], [4.998587, 0.863308, 12.518314], [5.015711, 3.708879, 12.144168], [3.541714, 2.070555, 10.283154], [6.490663, 4.908002, 9.923141], [5.017516, 3.288553, 8.034928], [0.551024, 5.436102, 23.640529], [0.555604, 1.723911, 25.576501], [-0.921664, 4.234139, 25.853377], [6.413051, 2.951038, 27.968863], [0.548204, 5.728514, 27.950425], [-0.919079, 4.259084, 30.094539], [6.421389, 1.717879, 30.318815], [0.625321, 4.540173, 1.024664], [7.965789, 1.998968, 1.24894], [6.498506, 0.529538, 3.393053], [0.633659, 3.307015, 3.374616], [7.968374, 2.023913, 5.490102], [0.620906, 4.534141, 5.766978], [6.495686, 0.82195, 7.702949], [7.899394, 2.969499, 23.308551], [6.426247, 1.35005, 21.420337], [0.569896, 4.187497, 21.060325], [7.901199, 2.549173, 19.199311], [-0.886977, 5.394744, 18.825165], [0.57331, 3.748591, 16.974285], [7.929792, 1.309107, 16.595718], [-0.883082, 4.948945, 14.74776], [6.4734, 2.509461, 14.369194], [7.933687, 0.863308, 12.518314], [-0.854489, 3.708879, 12.144168], [6.476814, 2.070555, 10.283154], [0.620463, 4.908002, 9.923141], [-0.852684, 3.288553, 8.034928]]}, "relaxed_by_dft_angstrom": {"symbols": ["Ti", "Ti", "Ti", "Ti", "Ti", "Ti", "Ti", "Ti", "Ti", "Ti", "Ti", "Ti", "Ti", "Ti", "Ti", "Ti", "Ti", "Ti", "Ti", "Ti", "Ti", "Ti", "Ti", "Ti", "Ti", "Ti", "Ti", "Ti", "Ti", "Ti", "Ti", "Ti", "Ti", "Ti", "Ti", "Ti", "Ti", "Ti", "Ti", "Ti", "Ti", "Ti", "Ti", "Ti", "Ti", "Ti", "Ti", "Ti", "Ti", "Ti", "Ti", "Ti", "Ti", "Ti", "Ti", "Ti", "Ti", "Ti", "Ti", "Ti", "Ti", "Ti", "Ti", "Ti", "Ti", "Ti", "Ti", "Ti", "Ti", "Ti", "Ti", "Ti", "Ti", "Ti", "Ti", "Ti", "Ti", "Ti", "Ti", "Ti", "Ti", "Ti", "Ti", "Ti"], "cell": [[8.8053, 0.0, 0.0], [-1.46755, 5.287906, 0.0], [-0.073378, 0.969449, 31.313173]], "positions": [[3.495286, 5.414456, 23.63594], [3.494652, 1.707471, 25.536297], [2.023453, 4.215751, 25.852533], [0.554068, 2.956346, 27.962268], [3.489871, 5.748814, 27.931642], [2.02027, 4.261156, 30.074581], [0.552258, 1.728696, 30.354635], [3.559352, 4.529356, 0.988843], [2.09134, 1.996896, 1.268897], [0.621739, 0.509238, 3.411836], [3.557542, 3.301706, 3.381211], [2.088157, 2.042301, 5.490946], [3.552058, 4.550581, 5.807181], [0.616324, 0.843596, 7.707539], [2.031868, 2.946477, 23.2965], [0.565775, 1.336462, 21.414758], [3.506016, 4.17412, 21.056302], [2.039961, 2.541914, 19.194436], [2.046486, 5.387071, 18.822816], [3.515363, 3.746804, 16.9704], [2.055124, 1.305577, 16.597514], [2.056486, 4.952475, 14.745965], [0.596247, 2.511248, 14.373079], [2.065124, 0.870981, 12.520663], [2.071649, 3.716138, 12.149042], [0.605594, 2.083932, 10.287177], [3.545835, 4.92159, 9.92872], [2.079742, 3.311575, 8.046978], [6.430386, 5.414456, 23.63594], [6.429752, 1.707471, 25.536297], [4.958553, 4.215751, 25.852533], [3.489168, 2.956346, 27.962268], [6.424971, 5.748814, 27.931642], [4.95537, 4.261156, 30.074581], [3.487358, 1.728696, 30.354635], [6.494452, 4.529356, 0.988843], [5.02644, 1.996896, 1.268897], [3.556839, 0.509238, 3.411836], [6.492642, 3.301706, 3.381211], [5.023257, 2.042301, 5.490946], [6.487158, 4.550581, 5.807181], [3.551424, 0.843596, 7.707539], [4.966968, 2.946477, 23.2965], [3.500875, 1.336462, 21.414758], [6.441116, 4.17412, 21.056302], [4.975061, 2.541914, 19.194436], [4.981586, 5.387071, 18.822816], [6.450463, 3.746804, 16.9704], [4.990224, 1.305577, 16.597514], [4.991586, 4.952475, 14.745965], [3.531347, 2.511248, 14.373079], [5.000224, 0.870981, 12.520663], [5.006749, 3.716138, 12.149042], [3.540694, 2.083932, 10.287177], [6.480935, 4.92159, 9.92872], [5.014842, 3.311575, 8.046978], [0.560186, 5.414456, 23.63594], [0.559552, 1.707471, 25.536297], [-0.911647, 4.215751, 25.852533], [6.424268, 2.956346, 27.962268], [0.554771, 5.748814, 27.931642], [-0.91483, 4.261156, 30.074581], [6.422458, 1.728696, 30.354635], [0.624252, 4.529356, 0.988843], [7.96154, 1.996896, 1.268897], [6.491939, 0.509238, 3.411836], [0.622442, 3.301706, 3.381211], [7.958357, 2.042301, 5.490946], [0.616958, 4.550581, 5.807181], [6.486524, 0.843596, 7.707539], [7.902068, 2.946477, 23.2965], [6.435975, 1.336462, 21.414758], [0.570916, 4.17412, 21.056302], [7.910161, 2.541914, 19.194436], [-0.888614, 5.387071, 18.822816], [0.580263, 3.746804, 16.9704], [7.925324, 1.305577, 16.597514], [-0.878614, 4.952475, 14.745965], [6.466447, 2.511248, 14.373079], [7.935324, 0.870981, 12.520663], [-0.863451, 3.716138, 12.149042], [6.475794, 2.083932, 10.287177], [0.610735, 4.92159, 9.92872], [-0.855358, 3.311575, 8.046978]]}}, {"cell": "(10-11) twin boundary with one Ag", "site": "in place of one Ti, 0.1 Å from site 2, with like sites only 2.94 Å apart, 11 neighbours at 2.70–2.96 Å and the next at 4.00", "energy_from_the_grain_eV": -0.105, "k_mesh": [4, 6, 1], "energy_eV": -215465.4922914881, "stress_GPa": [[1.5398, 0.0462, -0.1041], [0.0462, -0.3101, 0.3004], [-0.1041, 0.3004, -0.2584]], "total_site_moment_bohr_magnetons": 0.0, "start_made_by": "relaxation in the learned potential PET-MAD", "start_angstrom": {"symbols": ["Ti", "Ti", "Ti", "Ti", "Ti", "Ti", "Ti", "Ti", "Ti", "Ti", "Ti", "Ti", "Ti", "Ti", "Ti", "Ti", "Ti", "Ti", "Ti", "Ti", "Ti", "Ti", "Ti", "Ti", "Ti", "Ti", "Ti", "Ti", "Ti", "Ti", "Ti", "Ti", "Ti", "Ti", "Ti", "Ti", "Ti", "Ti", "Ti", "Ti", "Ti", "Ti", "Ti", "Ti", "Ti", "Ti", "Ti", "Ti", "Ti", "Ti", "Ti", "Ti", "Ti", "Ti", "Ti", "Ti", "Ti", "Ti", "Ti", "Ti", "Ti", "Ti", "Ti", "Ti", "Ti", "Ti", "Ag", "Ti", "Ti", "Ti", "Ti", "Ti", "Ti", "Ti", "Ti", "Ti", "Ti", "Ti", "Ti", "Ti", "Ti", "Ti", "Ti", "Ti"], "cell": [[8.8053, 0.0, 0.0], [-1.46755, 5.287906, 0.0], [-0.073378, 0.969449, 31.313173]], "positions": [[3.496756, 5.42834, 23.639807], [3.501627, 1.716916, 25.546934], [2.028482, 4.226978, 25.864792], [0.551446, 2.963197, 27.985544], [3.49432, 5.757902, 27.959583], [2.01788, 4.262836, 30.094937], [0.556743, 1.760537, 30.414132], [3.570157, 4.521428, 0.948636], [2.146358, 1.944797, 1.309211], [0.599369, 0.41077, 3.425276], [3.516224, 3.253944, 3.387768], [2.141336, 1.995423, 5.463296], [3.563119, 4.542574, 5.864918], [0.623136, 0.86877, 7.670408], [2.032497, 2.958633, 23.306961], [0.568887, 1.350514, 21.419904], [3.507099, 4.186886, 21.06164], [2.042227, 2.556351, 19.197001], [2.048349, 5.4004, 18.827022], [3.516242, 3.760812, 16.971607], [2.056595, 1.318362, 16.599078], [2.05799, 4.965513, 14.745521], [0.598178, 2.524086, 14.375818], [2.063871, 0.882886, 12.520193], [2.072063, 3.729308, 12.144245], [0.605453, 2.093122, 10.276918], [3.548385, 4.929163, 9.920467], [2.077945, 3.315267, 8.041577], [6.434249, 5.42729, 23.643987], [6.428902, 1.719883, 25.540282], [4.95692, 4.232576, 25.861928], [3.485503, 2.966133, 27.964892], [6.430829, 5.75896, 27.94494], [4.965351, 4.240927, 30.07708], [3.46679, 1.733908, 30.378568], [6.483783, 4.525978, 0.992712], [5.0294, 1.989564, 1.320466], [3.56898, 0.432731, 3.42989], [6.554408, 3.235849, 3.389016], [5.027392, 2.036401, 5.460092], [6.481986, 4.545678, 5.827612], [3.537153, 0.84898, 7.69956], [4.968381, 2.959541, 23.304024], [3.501916, 1.350872, 21.420466], [6.442974, 4.187831, 21.062723], [4.977158, 2.55598, 19.197899], [4.982937, 5.40078, 18.826562], [6.452756, 3.759319, 16.971557], [4.990973, 1.319288, 16.598952], [4.993258, 4.964131, 14.746603], [3.532976, 2.523996, 14.37159], [5.001482, 0.881078, 12.519923], [5.008197, 3.729815, 12.145827], [3.542474, 2.090929, 10.291766], [6.486223, 4.930941, 9.924337], [5.021721, 3.299936, 8.058045], [0.56115, 5.428966, 23.645762], [0.560876, 1.717548, 25.557779], [-0.909095, 4.225819, 25.860127], [6.427825, 2.968362, 27.960342], [0.559049, 5.757334, 27.937596], [-0.912218, 4.27892, 30.094707], [6.446987, 1.735707, 30.356695], [0.626579, 4.5298, 0.989385], [7.903534, 1.97963, 1.277959], [6.501392, 0.395046, 3.431156], [0.632511, 3.195935, 3.385601], [7.907633, 2.029993, 5.491027], [0.619074, 4.552399, 5.815926], [6.504224, 0.854808, 7.71698], [7.906506, 2.958636, 23.304118], [6.437746, 1.350437, 21.420584], [0.573433, 4.187258, 21.064054], [7.911911, 2.555425, 19.19898], [-0.88696, 5.399989, 18.827475], [0.581922, 3.760308, 16.973452], [7.927102, 1.318177, 16.600404], [-0.877869, 4.965484, 14.74667], [6.468712, 2.522951, 14.371567], [7.940931, 0.881921, 12.519774], [-0.857775, 3.727015, 12.147944], [6.480561, 2.091166, 10.294547], [0.611562, 4.934188, 9.925258], [-0.850614, 3.325615, 8.037598]]}, "relaxed_by_dft_angstrom": {"symbols": ["Ti", "Ti", "Ti", "Ti", "Ti", "Ti", "Ti", "Ti", "Ti", "Ti", "Ti", "Ti", "Ti", "Ti", "Ti", "Ti", "Ti", "Ti", "Ti", "Ti", "Ti", "Ti", "Ti", "Ti", "Ti", "Ti", "Ti", "Ti", "Ti", "Ti", "Ti", "Ti", "Ti", "Ti", "Ti", "Ti", "Ti", "Ti", "Ti", "Ti", "Ti", "Ti", "Ti", "Ti", "Ti", "Ti", "Ti", "Ti", "Ti", "Ti", "Ti", "Ti", "Ti", "Ti", "Ti", "Ti", "Ti", "Ti", "Ti", "Ti", "Ti", "Ti", "Ti", "Ti", "Ti", "Ti", "Ag", "Ti", "Ti", "Ti", "Ti", "Ti", "Ti", "Ti", "Ti", "Ti", "Ti", "Ti", "Ti", "Ti", "Ti", "Ti", "Ti", "Ti"], "cell": [[8.8053, 0.0, 0.0], [-1.46755, 5.287906, 0.0], [-0.073378, 0.969449, 31.313173]], "positions": [[3.500239, 5.418965, 23.643284], [3.502148, 1.71327, 25.548035], [2.032413, 4.221477, 25.868135], [0.561889, 2.952082, 27.987147], [3.495653, 5.752597, 27.965882], [2.016028, 4.260781, 30.097268], [0.559472, 1.747842, 30.395936], [3.578194, 4.522192, 0.950638], [2.146961, 1.945389, 1.314424], [0.594492, 0.525483, 3.421966], [3.532822, 3.270189, 3.383125], [2.145911, 1.991023, 5.451786], [3.559776, 4.557758, 5.853279], [0.62231, 0.877082, 7.674483], [2.036859, 2.949398, 23.308347], [0.571817, 1.340797, 21.421379], [3.511067, 4.178694, 21.063004], [2.044727, 2.548918, 19.198682], [2.050443, 5.39355, 18.829959], [3.518462, 3.756246, 16.972024], [2.057231, 1.314768, 16.59989], [2.058855, 4.964267, 14.745094], [0.596007, 2.522083, 14.377159], [2.062986, 0.887399, 12.518267], [2.064798, 3.72992, 12.145035], [0.604992, 2.092616, 10.275411], [3.546018, 4.938499, 9.910399], [2.071825, 3.326504, 8.037754], [6.438882, 5.419657, 23.648414], [6.433017, 1.713747, 25.544496], [4.961251, 4.222028, 25.865662], [3.49115, 2.957255, 27.970872], [6.42522, 5.752734, 27.950504], [4.971177, 4.234736, 30.090057], [3.472274, 1.727856, 30.366657], [6.480852, 4.525235, 0.986196], [5.03852, 1.977352, 1.31416], [3.578975, 0.477809, 3.422098], [6.552054, 3.252462, 3.387428], [5.031604, 2.038782, 5.454048], [6.470961, 4.555014, 5.828326], [3.524403, 0.84942, 7.7015], [4.972913, 2.952106, 23.307312], [3.506492, 1.341928, 21.423211], [6.446598, 4.178347, 21.065474], [4.980841, 2.54866, 19.199329], [4.986625, 5.393199, 18.828361], [6.454887, 3.755444, 16.970611], [4.991581, 1.314684, 16.601577], [4.992942, 4.964976, 14.746612], [3.533431, 2.522913, 14.372269], [4.998601, 0.881031, 12.514022], [5.004304, 3.728044, 12.149697], [3.535232, 2.100503, 10.28548], [6.469985, 4.936021, 9.921617], [5.018388, 3.296116, 8.047413], [0.565037, 5.419003, 23.6487], [0.566459, 1.715449, 25.554333], [-0.905796, 4.222368, 25.868872], [6.431197, 2.960552, 27.969446], [0.561971, 5.747271, 27.950039], [-0.911278, 4.273661, 30.084203], [6.437554, 1.718813, 30.346439], [0.633703, 4.517362, 1.007029], [7.898833, 1.97931, 1.264016], [6.499334, 0.417488, 3.421781], [0.608546, 3.24662, 3.391062], [7.886017, 2.034487, 5.508936], [0.613466, 4.536629, 5.802005], [6.496983, 0.842977, 7.725308], [7.909497, 2.950258, 23.307681], [6.441722, 1.341053, 21.423251], [0.577242, 4.178195, 21.065693], [7.915189, 2.548757, 19.199368], [-0.884869, 5.392791, 18.828867], [0.584447, 3.756637, 16.972995], [7.928703, 1.314348, 16.600578], [-0.876634, 4.962526, 14.744168], [6.464966, 2.522448, 14.369812], [7.938244, 0.884057, 12.518265], [-0.859282, 3.729518, 12.14266], [6.475502, 2.099937, 10.289859], [0.612477, 4.932774, 9.927406], [-0.862283, 3.340706, 8.053992]]}}, {"cell": "(10-11) twin boundary with one Ag", "site": "in place of one Ti, 0.0 Å from site 8, with like sites only 2.86 Å apart, 12 neighbours at 2.86–2.95 Å and the next at 4.13", "energy_from_the_grain_eV": -0.011, "k_mesh": [4, 6, 1], "energy_eV": -215465.39902201324, "stress_GPa": [[1.9887, 0.0288, -0.0996], [0.0288, -0.3881, 0.2268], [-0.0996, 0.2268, -0.3539]], "total_site_moment_bohr_magnetons": 0.0, "start_made_by": "relaxation in the learned potential PET-MAD", "start_angstrom": {"symbols": ["Ti", "Ti", "Ti", "Ti", "Ti", "Ti", "Ti", "Ti", "Ti", "Ti", "Ti", "Ti", "Ti", "Ti", "Ti", "Ti", "Ti", "Ti", "Ti", "Ti", "Ti", "Ti", "Ti", "Ti", "Ti", "Ti", "Ti", "Ti", "Ti", "Ti", "Ti", "Ti", "Ti", "Ti", "Ti", "Ti", "Ti", "Ti", "Ti", "Ti", "Ti", "Ti", "Ti", "Ti", "Ti", "Ti", "Ti", "Ti", "Ti", "Ti", "Ti", "Ti", "Ti", "Ti", "Ti", "Ti", "Ti", "Ti", "Ti", "Ti", "Ti", "Ti", "Ti", "Ti", "Ti", "Ti", "Ti", "Ti", "Ti", "Ti", "Ti", "Ag", "Ti", "Ti", "Ti", "Ti", "Ti", "Ti", "Ti", "Ti", "Ti", "Ti", "Ti", "Ti"], "cell": [[8.8053, 0.0, 0.0], [-1.46755, 5.287906, 0.0], [-0.073378, 0.969449, 31.313173]], "positions": [[3.542232, 5.410417, 23.663569], [3.500932, 1.724493, 25.515319], [2.026294, 4.237828, 25.83829], [0.557689, 2.967326, 27.951793], [3.498241, 5.759123, 27.928356], [2.029354, 4.266536, 30.071026], [0.559152, 1.738101, 30.351652], [3.564658, 4.532675, 0.993399], [2.096231, 2.000536, 1.271748], [0.628968, 0.50847, 3.416405], [3.557151, 3.300688, 3.388432], [2.090578, 2.037564, 5.500929], [3.553546, 4.54616, 5.813967], [0.617289, 0.837418, 7.718652], [2.03861, 2.98172, 23.269467], [0.570864, 1.370917, 21.386695], [3.502262, 4.188153, 21.038502], [2.036251, 2.527688, 19.214789], [2.037714, 5.368495, 18.795779], [3.532678, 3.734661, 16.985421], [2.047258, 1.305154, 16.597207], [2.053937, 4.939961, 14.764473], [0.588199, 2.497798, 14.382511], [2.063407, 0.85908, 12.536458], [2.070559, 3.706217, 12.162956], [0.603655, 2.075819, 10.30044], [3.546498, 4.912413, 9.943231], [2.080673, 3.304915, 8.05801], [6.401368, 5.38715, 23.636707], [6.440616, 1.736954, 25.555469], [4.967905, 4.243177, 25.83799], [3.494895, 2.967166, 27.956821], [6.436757, 5.76525, 27.942273], [4.96068, 4.270853, 30.073858], [3.496559, 1.735966, 30.352576], [6.50186, 4.532297, 0.99098], [5.030344, 2.00075, 1.273514], [3.562517, 0.508088, 3.415663], [6.492505, 3.302094, 3.388351], [5.025124, 2.037541, 5.499525], [6.488964, 4.546007, 5.81547], [3.552851, 0.83635, 7.719695], [4.981627, 2.961001, 23.308476], [3.499464, 1.378161, 21.374807], [6.436921, 4.176271, 21.062082], [4.934271, 2.557616, 19.241], [4.980695, 5.353008, 18.839397], [6.44434, 3.712301, 17.016668], [4.990242, 1.28756, 16.622204], [4.992004, 4.938211, 14.763138], [3.530536, 2.499024, 14.384486], [5.000778, 0.859167, 12.537281], [5.008708, 3.703624, 12.165727], [3.53989, 2.074892, 10.30044], [6.480492, 4.912209, 9.940957], [5.014258, 3.304878, 8.05553], [0.571901, 5.450421, 23.60622], [0.561699, 1.727119, 25.510041], [-0.898585, 4.238347, 25.83501], [6.43014, 2.975695, 27.973228], [0.564398, 5.762927, 27.933622], [-0.90639, 4.269263, 30.076445], [6.427065, 1.738646, 30.362173], [0.630188, 4.533027, 0.990668], [7.968298, 2.000715, 1.275999], [6.496973, 0.508401, 3.415536], [0.623473, 3.301903, 3.387554], [7.960499, 2.037592, 5.498648], [0.618481, 4.5462, 5.814751], [6.486719, 0.836757, 7.717658], [7.898452, 3.000966, 23.291395], [6.442906, 1.344073, 21.425185], [0.574824, 4.218343, 21.048152], [7.953618, 2.524576, 19.229547], [-0.889178, 5.358923, 18.831775], [0.564254, 3.728552, 16.968403], [7.922428, 1.278149, 16.631889], [-0.885389, 4.938922, 14.76207], [6.466325, 2.49716, 14.402801], [7.929179, 0.860919, 12.531735], [-0.869006, 3.704457, 12.164444], [6.474716, 2.07588, 10.295317], [0.609527, 4.912722, 9.94207], [-0.855076, 3.305298, 8.05507]]}, "relaxed_by_dft_angstrom": {"symbols": ["Ti", "Ti", "Ti", "Ti", "Ti", "Ti", "Ti", "Ti", "Ti", "Ti", "Ti", "Ti", "Ti", "Ti", "Ti", "Ti", "Ti", "Ti", "Ti", "Ti", "Ti", "Ti", "Ti", "Ti", "Ti", "Ti", "Ti", "Ti", "Ti", "Ti", "Ti", "Ti", "Ti", "Ti", "Ti", "Ti", "Ti", "Ti", "Ti", "Ti", "Ti", "Ti", "Ti", "Ti", "Ti", "Ti", "Ti", "Ti", "Ti", "Ti", "Ti", "Ti", "Ti", "Ti", "Ti", "Ti", "Ti", "Ti", "Ti", "Ti", "Ti", "Ti", "Ti", "Ti", "Ti", "Ti", "Ti", "Ti", "Ti", "Ti", "Ti", "Ag", "Ti", "Ti", "Ti", "Ti", "Ti", "Ti", "Ti", "Ti", "Ti", "Ti", "Ti", "Ti"], "cell": [[8.8053, 0.0, 0.0], [-1.46755, 5.287906, 0.0], [-0.073378, 0.969449, 31.313173]], "positions": [[3.530059, 5.407507, 23.672021], [3.498334, 1.713579, 25.553213], [2.029655, 4.213001, 25.846075], [0.559578, 2.963695, 27.952928], [3.49082, 5.749522, 27.941834], [2.026592, 4.264069, 30.080752], [0.557942, 1.73407, 30.353776], [3.564369, 4.535946, 0.996429], [2.093985, 2.002983, 1.271921], [0.623372, 0.514573, 3.418188], [3.560452, 3.306547, 3.388292], [2.088653, 2.044173, 5.498066], [3.550709, 4.550667, 5.815784], [0.614527, 0.841896, 7.716916], [2.03521, 2.972789, 23.290447], [0.568463, 1.376332, 21.385864], [3.487677, 4.212284, 21.056735], [2.037094, 2.536024, 19.198945], [2.043667, 5.373374, 18.787308], [3.527608, 3.734651, 16.984138], [2.05163, 1.305281, 16.588753], [2.057573, 4.932394, 14.764963], [0.589526, 2.496764, 14.379025], [2.063162, 0.860625, 12.531343], [2.068354, 3.706757, 12.159903], [0.602566, 2.07658, 10.299901], [3.54422, 4.915309, 9.93867], [2.077164, 3.309424, 8.055815], [6.404559, 5.35222, 23.625009], [6.443254, 1.731011, 25.569481], [4.964964, 4.22969, 25.855133], [3.50288, 2.963399, 27.96537], [6.434979, 5.747195, 27.950125], [4.962933, 4.264761, 30.080088], [3.493816, 1.732555, 30.359387], [6.501874, 4.537108, 0.994489], [5.029503, 2.003341, 1.27339], [3.558712, 0.515621, 3.418166], [6.495895, 3.307305, 3.386985], [5.023571, 2.044649, 5.496962], [6.486122, 4.550747, 5.814702], [3.550271, 0.841042, 7.716513], [4.963625, 2.927168, 23.315038], [3.489783, 1.384277, 21.37283], [6.459767, 4.185602, 21.048843], [4.929926, 2.599404, 19.254785], [4.984409, 5.37955, 18.808851], [6.445591, 3.713201, 17.008344], [4.990224, 1.287353, 16.615428], [4.989673, 4.94014, 14.76222], [3.536333, 2.497302, 14.382138], [5.001929, 0.857805, 12.530224], [5.005535, 3.703339, 12.162212], [3.536825, 2.076466, 10.298913], [6.476935, 4.91716, 9.938359], [5.011984, 3.309596, 8.054396], [0.573259, 5.443045, 23.615458], [0.556536, 1.72317, 25.519829], [-0.899649, 4.231387, 25.842642], [6.434261, 2.961937, 27.967998], [0.565368, 5.759387, 27.93252], [-0.906815, 4.263701, 30.077777], [6.426397, 1.731879, 30.360945], [0.630094, 4.535489, 0.993859], [7.965565, 2.003388, 1.271407], [6.494403, 0.515632, 3.416326], [0.625826, 3.306302, 3.387279], [7.958684, 2.044968, 5.497569], [0.616213, 4.549967, 5.816571], [6.485023, 0.841156, 7.714996], [7.921334, 2.977819, 23.309241], [6.441905, 1.342893, 21.42349], [0.581855, 4.223116, 21.049259], [7.959343, 2.52695, 19.216086], [-0.873401, 5.35795, 18.80585], [0.578638, 3.733334, 16.967944], [7.935026, 1.276126, 16.606276], [-0.877938, 4.93329, 14.7591], [6.463544, 2.500608, 14.389859], [7.928107, 0.859364, 12.531825], [-0.868761, 3.707507, 12.158563], [6.471624, 2.078175, 10.29455], [0.607997, 4.915756, 9.9389], [-0.858785, 3.309723, 8.055459]]}}, {"cell": "(10-11) twin boundary with one Ag", "site": "in place of one Ti, 0.0 Å from site 7, with like sites only 2.94 Å apart, 12 neighbours at 2.85–2.96 Å and the next at 4.13", "energy_from_the_grain_eV": 0.017, "k_mesh": [4, 6, 1], "energy_eV": -215465.3707018322, "stress_GPa": [[1.9164, 0.035, -0.0979], [0.035, -0.3779, 0.1862], [-0.0979, 0.1862, -0.3447]], "total_site_moment_bohr_magnetons": 0.0, "start_made_by": "relaxation in the learned potential PET-MAD", "start_angstrom": {"symbols": ["Ti", "Ti", "Ti", "Ti", "Ti", "Ti", "Ti", "Ti", "Ti", "Ti", "Ti", "Ti", "Ti", "Ti", "Ti", "Ti", "Ti", "Ti", "Ti", "Ti", "Ti", "Ti", "Ti", "Ti", "Ti", "Ti", "Ti", "Ti", "Ti", "Ti", "Ti", "Ti", "Ti", "Ti", "Ti", "Ti", "Ti", "Ti", "Ti", "Ti", "Ti", "Ti", "Ti", "Ti", "Ti", "Ti", "Ti", "Ti", "Ti", "Ti", "Ti", "Ti", "Ti", "Ti", "Ti", "Ti", "Ag", "Ti", "Ti", "Ti", "Ti", "Ti", "Ti", "Ti", "Ti", "Ti", "Ti", "Ti", "Ti", "Ti", "Ti", "Ti", "Ti", "Ti", "Ti", "Ti", "Ti", "Ti", "Ti", "Ti", "Ti", "Ti", "Ti", "Ti"], "cell": [[8.8053, 0.0, 0.0], [-1.46755, 5.287906, 0.0], [-0.073378, 0.969449, 31.313173]], "positions": [[3.502615, 5.440318, 23.610615], [3.499688, 1.771652, 25.518598], [1.998765, 4.187572, 25.857706], [0.557252, 2.99608, 27.952587], [3.493651, 5.772491, 27.901088], [2.033182, 4.28162, 30.073797], [0.552102, 1.750206, 30.360545], [3.565402, 4.541717, 0.989466], [2.096417, 2.009772, 1.272061], [0.626982, 0.516464, 3.412164], [3.558728, 3.308498, 3.386345], [2.089847, 2.043472, 5.496504], [3.553938, 4.552003, 5.811429], [0.617387, 0.84069, 7.716536], [2.029763, 2.942078, 23.297], [0.526857, 1.343115, 21.468389], [3.510342, 4.13956, 21.062992], [2.036048, 2.500464, 19.245325], [2.046041, 5.352737, 18.859782], [3.510463, 3.727741, 16.988792], [2.056213, 1.286193, 16.630019], [2.051448, 4.938935, 14.759217], [0.598864, 2.495114, 14.392155], [2.064652, 0.860794, 12.530166], [2.071403, 3.704863, 12.163319], [0.604986, 2.077908, 10.296163], [3.545932, 4.915097, 9.942177], [2.081075, 3.30934, 8.053466], [6.425274, 5.450827, 23.599272], [6.436172, 1.748779, 25.502364], [4.970771, 4.252638, 25.826498], [3.499871, 2.985895, 27.94756], [6.43785, 5.769049, 27.90396], [4.963919, 4.284536, 30.067655], [3.499987, 1.749309, 30.35669], [6.499096, 4.542958, 0.989747], [5.032192, 2.010429, 1.265643], [3.563456, 0.515185, 3.412407], [6.491444, 3.309712, 3.386487], [5.024983, 2.043369, 5.498924], [6.488926, 4.552285, 5.81258], [3.552738, 0.840599, 7.716952], [4.975661, 2.985384, 23.284585], [3.546142, 1.309575, 21.455474], [6.433638, 4.151502, 21.02752], [4.961727, 2.51594, 19.194018], [4.97651, 5.380895, 18.822507], [6.451328, 3.728107, 16.991187], [4.982945, 1.287366, 16.608456], [4.9917, 4.93619, 14.763803], [3.526162, 2.496167, 14.390686], [4.999602, 0.8606, 12.535765], [5.005943, 3.705182, 12.164359], [3.540707, 2.078216, 10.296007], [6.481886, 4.914109, 9.941838], [5.015578, 3.309045, 8.054738], [0.566906, 5.411966, 23.657347], [0.568712, 1.734484, 25.53736], [-0.871865, 4.212842, 25.882209], [6.424808, 2.981846, 27.947312], [0.564933, 5.785968, 27.930414], [-0.916084, 4.284287, 30.06823], [6.427161, 1.747292, 30.350133], [0.62985, 4.540428, 0.980308], [7.964069, 2.010651, 1.268404], [6.496595, 0.517387, 3.413958], [0.621391, 3.310518, 3.384092], [7.960619, 2.043348, 5.497201], [0.61827, 4.552582, 5.810665], [6.487208, 0.840668, 7.717896], [7.898591, 2.955995, 23.271701], [6.433303, 1.315421, 21.435366], [0.574346, 4.135195, 21.077519], [7.930859, 2.522628, 19.213829], [-0.885261, 5.363278, 18.851144], [0.58293, 3.728065, 16.990314], [7.926672, 1.288619, 16.612382], [-0.876686, 4.937561, 14.764121], [6.466414, 2.497504, 14.389607], [7.93503, 0.859869, 12.534883], [-0.862886, 3.704359, 12.165151], [6.476588, 2.077656, 10.297768], [0.610697, 4.91396, 9.939621], [-0.854937, 3.309135, 8.052953]]}, "relaxed_by_dft_angstrom": {"symbols": ["Ti", "Ti", "Ti", "Ti", "Ti", "Ti", "Ti", "Ti", "Ti", "Ti", "Ti", "Ti", "Ti", "Ti", "Ti", "Ti", "Ti", "Ti", "Ti", "Ti", "Ti", "Ti", "Ti", "Ti", "Ti", "Ti", "Ti", "Ti", "Ti", "Ti", "Ti", "Ti", "Ti", "Ti", "Ti", "Ti", "Ti", "Ti", "Ti", "Ti", "Ti", "Ti", "Ti", "Ti", "Ti", "Ti", "Ti", "Ti", "Ti", "Ti", "Ti", "Ti", "Ti", "Ti", "Ti", "Ti", "Ag", "Ti", "Ti", "Ti", "Ti", "Ti", "Ti", "Ti", "Ti", "Ti", "Ti", "Ti", "Ti", "Ti", "Ti", "Ti", "Ti", "Ti", "Ti", "Ti", "Ti", "Ti", "Ti", "Ti", "Ti", "Ti", "Ti", "Ti"], "cell": [[8.8053, 0.0, 0.0], [-1.46755, 5.287906, 0.0], [-0.073378, 0.969449, 31.313173]], "positions": [[3.498247, 5.447156, 23.604943], [3.518749, 1.74244, 25.542068], [2.004372, 4.145423, 25.843888], [0.559032, 2.978378, 27.953714], [3.48445, 5.759554, 27.919053], [2.032339, 4.272282, 30.080744], [0.550559, 1.74786, 30.354352], [3.561813, 4.544514, 0.997003], [2.093054, 2.010732, 1.275035], [0.6209, 0.521712, 3.416632], [3.557655, 3.313688, 3.389083], [2.086904, 2.050749, 5.496335], [3.550234, 4.558722, 5.814558], [0.613945, 0.848997, 7.715012], [2.061035, 2.93962, 23.286586], [0.525633, 1.384462, 21.480212], [3.526252, 4.134225, 21.038177], [2.041025, 2.494436, 19.232193], [2.062781, 5.345165, 18.836422], [3.519666, 3.721425, 16.983749], [2.054744, 1.287728, 16.615805], [2.053258, 4.936849, 14.757749], [0.597868, 2.495123, 14.389111], [2.063485, 0.865737, 12.527104], [2.06751, 3.710962, 12.160804], [0.603109, 2.083664, 10.295172], [3.542835, 4.922363, 9.93908], [2.077259, 3.316795, 8.053304], [6.418799, 5.453044, 23.592454], [6.437366, 1.73814, 25.519125], [4.976217, 4.247176, 25.836121], [3.502477, 2.973608, 27.951124], [6.428212, 5.758329, 27.959774], [4.956866, 4.282817, 30.077152], [3.499749, 1.740334, 30.357612], [6.500127, 4.54381, 0.990798], [5.02655, 2.015766, 1.270587], [3.557949, 0.522133, 3.417335], [6.491745, 3.315008, 3.38707], [5.022116, 2.050966, 5.498471], [6.485204, 4.559052, 5.813832], [3.549218, 0.848905, 7.715806], [4.980503, 2.988142, 23.286883], [3.55615, 1.306395, 21.435611], [6.44521, 4.153154, 21.016099], [4.975598, 2.519171, 19.190717], [4.981007, 5.375495, 18.811291], [6.456891, 3.720434, 16.988924], [4.986978, 1.28288, 16.606172], [4.992818, 4.939197, 14.758359], [3.52965, 2.498175, 14.383836], [4.99971, 0.863126, 12.531886], [5.004604, 3.708689, 12.160865], [3.537247, 2.084332, 10.29618], [6.478434, 4.921447, 9.939535], [5.012144, 3.316849, 8.055383], [0.570286, 5.397167, 23.650132], [0.550028, 1.695547, 25.525504], [-0.88645, 4.211823, 25.906905], [6.422322, 2.963235, 27.95415], [0.568251, 5.772695, 27.972051], [-0.912149, 4.280653, 30.076625], [6.419272, 1.748626, 30.361571], [0.626693, 4.54114, 0.984482], [7.962033, 2.014046, 1.271092], [6.491488, 0.522807, 3.417459], [0.621978, 3.315339, 3.385655], [7.957431, 2.051254, 5.496553], [0.615265, 4.558467, 5.813577], [6.484673, 0.848587, 7.715982], [7.888029, 2.973065, 23.304249], [6.439013, 1.320126, 21.420365], [0.574631, 4.157111, 21.039014], [7.928165, 2.521849, 19.203537], [-0.887994, 5.359053, 18.847805], [0.58204, 3.730426, 16.989328], [7.9353, 1.283892, 16.606118], [-0.872364, 4.935429, 14.755457], [6.464868, 2.500106, 14.384451], [7.934129, 0.862871, 12.531786], [-0.863933, 3.70879, 12.159653], [6.47371, 2.084022, 10.296413], [0.608252, 4.92127, 9.937607], [-0.858734, 3.317127, 8.053567]]}}, {"cell": "clean Σ7(0001) twist boundary", "k_mesh": [5, 5, 1], "energy_eV": -210364.32520815844, "stress_GPa": [[0.4088, 0.0046, 0.0438], [0.0046, 0.4026, -0.0083], [0.0438, -0.0083, -0.0734]], "total_site_moment_bohr_magnetons": 0.0, "start_made_by": "relaxation in the learned potential PET-MAD", "start_angstrom": {"symbols": ["Ti", "Ti", "Ti", "Ti", "Ti", "Ti", "Ti", "Ti", "Ti", "Ti", "Ti", "Ti", "Ti", "Ti", "Ti", "Ti", "Ti", "Ti", "Ti", "Ti", "Ti", "Ti", "Ti", "Ti", "Ti", "Ti", "Ti", "Ti", "Ti", "Ti", "Ti", "Ti", "Ti", "Ti", "Ti", "Ti", "Ti", "Ti", "Ti", "Ti", "Ti", "Ti", "Ti", "Ti", "Ti", "Ti", "Ti", "Ti", "Ti", "Ti", "Ti", "Ti", "Ti", "Ti", "Ti", "Ti", "Ti", "Ti", "Ti", "Ti", "Ti", "Ti", "Ti", "Ti", "Ti", "Ti", "Ti", "Ti", "Ti", "Ti", "Ti", "Ti", "Ti", "Ti", "Ti", "Ti", "Ti", "Ti", "Ti", "Ti", "Ti", "Ti", "Ti", "Ti"], "cell": [[7.33775, 2.541871, 0.0], [1.46755, 7.625613, 0.0], [-0.807153, 4.109358, 27.962689]], "positions": [[0.026623, 4.550749, 22.176398], [5.825414, 6.242931, 24.492771], [1.443164, 7.153359, 22.154396], [-0.039264, 6.23098, 24.472934], [2.839313, 9.519885, 22.172895], [1.373653, 8.772107, 24.494245], [2.772875, 4.527202, 22.146873], [2.87773, 11.276286, 24.491378], [4.385766, 6.988224, 22.151148], [2.867953, 6.221687, 24.470263], [5.801226, 9.612466, 22.259482], [4.328165, 8.735731, 24.47146], [7.204472, 12.22364, 22.175711], [5.783534, 11.327519, 24.471704], [-0.05712, 4.52746, 26.816563], [8.087363, 9.731562, 1.180415], [1.414667, 7.071048, 26.822029], [0.752149, 2.10999, 1.174958], [2.874695, 9.606024, 26.821847], [2.220345, 4.650887, 1.187647], [4.339095, 12.153985, 26.8162], [3.68633, 7.198532, 1.180938], [4.343913, 7.060491, 26.81604], [3.691148, 2.105037, 1.180778], [5.809898, 9.608135, 26.809331], [5.155548, 4.652999, 1.175131], [7.278094, 12.149033, 26.82202], [6.615577, 7.187975, 1.174949], [2.20483, 8.016091, 3.504207], [8.003621, 9.708273, 5.82058], [2.246709, 2.931503, 3.525274], [0.825771, 2.035382, 5.821267], [3.702078, 5.523291, 3.525518], [2.229017, 4.646557, 5.737496], [5.16229, 8.037336, 3.526715], [3.644477, 7.270799, 5.84583], [5.152513, 2.982736, 3.5056], [5.257368, 9.73182, 5.850105], [6.65659, 5.486916, 3.502733], [5.19093, 4.739137, 5.824083], [8.069507, 8.028043, 3.524044], [6.587079, 7.105664, 5.842582], [1.187914, 5.883676, 19.805427], [6.852117, 8.249996, 17.506863], [4.00826, 4.930708, 19.802612], [2.271343, 4.645324, 17.484077], [0.864103, 8.848567, 19.831449], [6.462654, 11.196822, 17.506618], [3.422934, 7.851151, 19.801925], [1.804136, 7.528878, 17.486944], [6.150036, 6.64869, 19.827175], [4.536603, 6.490963, 17.485551], [3.073543, 10.793614, 19.823926], [-0.062819, 2.831692, 17.508059], [5.809677, 9.610839, 19.71884], [4.107738, 9.386911, 17.505388], [1.18703, 5.976793, 15.156475], [6.843214, 8.282229, 12.840503], [3.912207, 4.888755, 15.156302], [2.230226, 4.648986, 12.827987], [8.110665, 11.428146, 15.162122], [6.428339, 11.178031, 12.840684], [3.492051, 7.798444, 15.161759], [1.814521, 7.558761, 12.834696], [6.215722, 6.700261, 15.162282], [4.538192, 6.460579, 12.835219], [1.601905, 3.080992, 15.156294], [-0.080422, 2.830876, 12.834856], [5.800017, 9.610037, 15.168991], [4.118037, 9.370268, 12.840676], [1.178126, 6.009026, 10.490115], [6.842329, 8.375347, 8.191551], [3.922505, 4.872112, 10.49159], [2.220566, 4.648183, 8.278138], [8.093062, 11.42733, 10.488919], [4.9567, 3.465408, 8.173052], [3.493641, 7.768059, 10.511427], [1.880207, 7.610332, 8.169803], [6.226108, 6.730145, 10.510034], [4.607309, 6.407872, 8.195053], [1.567589, 3.0622, 10.49036], [7.16614, 5.410455, 8.165529], [5.7589, 9.613698, 10.512901], [4.021983, 9.328314, 8.194366]]}, "relaxed_by_dft_angstrom": {"symbols": ["Ti", "Ti", "Ti", "Ti", "Ti", "Ti", "Ti", "Ti", "Ti", "Ti", "Ti", "Ti", "Ti", "Ti", "Ti", "Ti", "Ti", "Ti", "Ti", "Ti", "Ti", "Ti", "Ti", "Ti", "Ti", "Ti", "Ti", "Ti", "Ti", "Ti", "Ti", "Ti", "Ti", "Ti", "Ti", "Ti", "Ti", "Ti", "Ti", "Ti", "Ti", "Ti", "Ti", "Ti", "Ti", "Ti", "Ti", "Ti", "Ti", "Ti", "Ti", "Ti", "Ti", "Ti", "Ti", "Ti", "Ti", "Ti", "Ti", "Ti", "Ti", "Ti", "Ti", "Ti", "Ti", "Ti", "Ti", "Ti", "Ti", "Ti", "Ti", "Ti", "Ti", "Ti", "Ti", "Ti", "Ti", "Ti", "Ti", "Ti", "Ti", "Ti", "Ti", "Ti"], "cell": [[7.33775, 2.541871, 0.0], [1.46755, 7.625613, 0.0], [-0.807153, 4.109358, 27.962689]], "positions": [[0.007538, 4.531087, 22.194856], [5.830472, 6.239214, 24.503041], [1.451933, 7.139139, 22.212168], [-0.025719, 6.205534, 24.46635], [2.840224, 9.545436, 22.193443], [1.378052, 8.770845, 24.504069], [2.784829, 4.533236, 22.210653], [2.882158, 11.272352, 24.502992], [4.376082, 6.989799, 22.211891], [2.869798, 6.218972, 24.490351], [5.806058, 9.609981, 22.290383], [4.308313, 8.737464, 24.465899], [7.233891, 12.211301, 22.194242], [5.804477, 11.345759, 24.466899], [-0.050602, 4.526741, 26.825124], [8.080845, 9.732282, 1.171854], [1.408092, 7.073894, 26.839852], [0.749481, 2.105907, 1.159146], [2.868053, 9.599207, 26.83786], [2.221505, 4.652288, 1.194995], [4.342495, 12.149384, 26.834923], [3.684075, 7.195319, 1.170644], [4.346168, 7.063703, 26.826334], [3.687748, 2.109639, 1.162055], [5.808738, 9.606734, 26.801983], [5.16219, 4.659815, 1.159118], [7.280762, 12.153115, 26.837832], [6.622151, 7.185128, 1.157126], [2.199771, 8.019809, 3.493937], [8.022705, 9.727936, 5.802122], [2.225766, 2.913264, 3.530079], [0.796352, 2.047722, 5.802736], [3.72193, 5.521559, 3.531079], [2.224185, 4.649041, 5.706595], [5.160445, 8.040051, 3.506627], [3.654161, 7.269223, 5.785087], [5.148085, 2.986671, 3.493986], [5.245414, 9.725786, 5.786325], [6.652191, 5.488178, 3.492909], [5.190019, 4.713587, 5.803535], [8.055962, 8.053489, 3.530628], [6.578311, 7.119883, 5.78481], [1.196551, 5.907739, 19.784879], [6.871194, 8.244237, 17.512423], [3.976363, 4.930169, 19.78408], [2.26679, 4.645786, 17.474254], [0.855242, 8.858607, 19.767669], [6.449977, 11.221532, 17.511423], [3.433357, 7.825809, 19.783466], [1.798564, 7.526868, 17.47533], [6.159613, 6.646559, 19.766432], [4.530526, 6.489388, 17.475281], [3.060123, 10.783664, 19.766154], [-0.06554, 2.829856, 17.487971], [5.804268, 9.610326, 19.68794], [4.085717, 9.368309, 17.511972], [1.190667, 5.967999, 15.140462], [6.839576, 8.291023, 12.856516], [3.911244, 4.893536, 15.140491], [2.229669, 4.650717, 12.820639], [8.1058, 11.425136, 15.143399], [6.421177, 11.177827, 12.858508], [3.485732, 7.800195, 15.153199], [1.815423, 7.554941, 12.844989], [6.21482, 6.704081, 15.151989], [4.544511, 6.458828, 12.843779], [1.609066, 3.081195, 15.13847], [-0.075557, 2.833887, 12.853579], [5.800575, 9.608305, 15.176339], [4.118999, 9.365486, 12.856487], [1.159049, 6.014785, 10.484555], [6.833692, 8.351283, 8.212099], [3.944527, 4.890713, 10.485006], [2.225975, 4.648697, 8.309038], [8.095783, 11.429166, 10.509007], [4.970121, 3.475358, 8.230824], [3.499718, 7.769634, 10.521697], [1.87063, 7.612464, 8.230546], [6.23168, 6.732154, 10.521648], [4.596886, 6.433213, 8.213512], [1.580266, 3.03749, 10.485555], [7.175001, 5.400415, 8.229309], [5.763454, 9.613237, 10.522724], [4.05388, 9.328853, 8.212898]]}}, {"cell": "Σ7(0001) twist boundary with one Ag", "site": "in place of one Ti, 0.1 Å from site 2, with like sites only 2.93 Å apart, 12 neighbours at 2.69–3.18 Å and the next at 3.84", "energy_from_the_grain_eV": -0.22, "k_mesh": [5, 5, 1], "energy_eV": -215463.78890972288, "stress_GPa": [[0.5057, 0.0713, 0.0586], [0.0713, 0.594, 0.128], [0.0586, 0.128, -0.1325]], "total_site_moment_bohr_magnetons": 0.0, "start_made_by": "relaxation in the learned potential PET-MAD", "start_angstrom": {"symbols": ["Ti", "Ti", "Ti", "Ti", "Ti", "Ti", "Ti", "Ti", "Ti", "Ti", "Ti", "Ti", "Ti", "Ti", "Ti", "Ti", "Ti", "Ti", "Ti", "Ti", "Ti", "Ti", "Ti", "Ti", "Ti", "Ti", "Ti", "Ti", "Ti", "Ti", "Ti", "Ti", "Ti", "Ti", "Ti", "Ti", "Ti", "Ti", "Ti", "Ti", "Ti", "Ti", "Ti", "Ti", "Ti", "Ti", "Ti", "Ti", "Ti", "Ti", "Ti", "Ti", "Ti", "Ti", "Ti", "Ti", "Ti", "Ti", "Ti", "Ti", "Ti", "Ti", "Ti", "Ti", "Ti", "Ti", "Ti", "Ti", "Ti", "Ti", "Ti", "Ti", "Ti", "Ti", "Ti", "Ag", "Ti", "Ti", "Ti", "Ti", "Ti", "Ti", "Ti", "Ti"], "cell": [[7.33775, 2.541871, 0.0], [1.46755, 7.625613, 0.0], [-0.807153, 4.109358, 27.962689]], "positions": [[0.004765, 4.535447, 22.201455], [5.82746, 6.243984, 24.506308], [1.448921, 7.139914, 22.221446], [-0.029252, 6.211059, 24.471316], [2.837221, 9.546003, 22.194994], [1.375512, 8.777034, 24.510123], [2.782913, 4.534846, 22.21398], [2.88061, 11.27659, 24.5076], [4.375525, 6.987172, 22.212378], [2.867194, 6.222678, 24.495512], [5.803896, 9.613232, 22.294177], [4.304691, 8.740808, 24.469304], [7.232603, 12.21338, 22.198548], [5.80162, 11.350088, 24.472029], [-0.049188, 4.528379, 26.828695], [8.082828, 9.739529, 1.171976], [1.409542, 7.077253, 26.842893], [0.753194, 2.108749, 1.159576], [2.869484, 9.603129, 26.841719], [2.222441, 4.661205, 1.197647], [4.343205, 12.152965, 26.840482], [3.686868, 7.199181, 1.177692], [4.346677, 7.0687, 26.832501], [3.694734, 2.113468, 1.160064], [5.808125, 9.608919, 26.806683], [5.162029, 4.664206, 1.16398], [7.279107, 12.156648, 26.84129], [6.626313, 7.18702, 1.163849], [2.213176, 8.018035, 3.497829], [8.068282, 9.726209, 5.760637], [2.238918, 2.918256, 3.520114], [0.835141, 2.064171, 5.792764], [3.729128, 5.517803, 3.543858], [2.204388, 4.653125, 5.7009], [5.162166, 8.030278, 3.518612], [3.662438, 7.251006, 5.811112], [5.156717, 2.992382, 3.528168], [5.245804, 9.683401, 5.732458], [6.657208, 5.489485, 3.499888], [5.23672, 4.694577, 5.807729], [8.051267, 8.053658, 3.534304], [6.574131, 7.115806, 5.838144], [1.205024, 5.909309, 19.792426], [6.873718, 8.245779, 17.520182], [3.983354, 4.930931, 19.79033], [2.268652, 4.645849, 17.481877], [0.862117, 8.860437, 19.776403], [6.450902, 11.222236, 17.513303], [3.439033, 7.828315, 19.784008], [1.800564, 7.530082, 17.481766], [6.167556, 6.64559, 19.772514], [4.531004, 6.490783, 17.480835], [3.070186, 10.780598, 19.767969], [-0.066262, 2.830417, 17.494171], [5.812096, 9.609396, 19.692811], [4.0884, 9.368748, 17.516344], [1.195664, 5.970176, 15.149934], [6.838989, 8.299013, 12.87358], [3.915985, 4.895424, 15.150249], [2.237153, 4.642039, 12.838079], [8.105573, 11.426738, 15.152517], [6.419009, 11.182739, 12.81623], [3.487224, 7.801419, 15.15472], [1.813827, 7.566253, 12.850646], [6.213865, 6.70994, 15.15913], [4.531325, 6.458046, 12.844864], [1.60619, 3.08196, 15.146401], [-0.083077, 2.833048, 12.858896], [5.802294, 9.615935, 15.186671], [4.124748, 9.36133, 12.863626], [1.184671, 5.991406, 10.513332], [6.887402, 8.318256, 8.252866], [3.946993, 4.893699, 10.50563], [2.201455, 4.625405, 8.314374], [8.076016, 11.427821, 10.535643], [4.924801, 3.482804, 8.216306], [3.495805, 7.786989, 10.508036], [1.875665, 7.545319, 8.259684], [6.23308, 6.75265, 10.541011], [4.619432, 6.508476, 8.228051], [1.56082, 3.02786, 10.497449], [7.194445, 5.414912, 8.215116], [5.769313, 9.616429, 10.557872], [4.013358, 9.340255, 8.21436]]}, "relaxed_by_dft_angstrom": {"symbols": ["Ti", "Ti", "Ti", "Ti", "Ti", "Ti", "Ti", "Ti", "Ti", "Ti", "Ti", "Ti", "Ti", "Ti", "Ti", "Ti", "Ti", "Ti", "Ti", "Ti", "Ti", "Ti", "Ti", "Ti", "Ti", "Ti", "Ti", "Ti", "Ti", "Ti", "Ti", "Ti", "Ti", "Ti", "Ti", "Ti", "Ti", "Ti", "Ti", "Ti", "Ti", "Ti", "Ti", "Ti", "Ti", "Ti", "Ti", "Ti", "Ti", "Ti", "Ti", "Ti", "Ti", "Ti", "Ti", "Ti", "Ti", "Ti", "Ti", "Ti", "Ti", "Ti", "Ti", "Ti", "Ti", "Ti", "Ti", "Ti", "Ti", "Ti", "Ti", "Ti", "Ti", "Ti", "Ti", "Ag", "Ti", "Ti", "Ti", "Ti", "Ti", "Ti", "Ti", "Ti"], "cell": [[7.33775, 2.541871, 0.0], [1.46755, 7.625613, 0.0], [-0.807153, 4.109358, 27.962689]], "positions": [[0.010515, 4.530549, 22.197641], [5.836315, 6.240126, 24.505874], [1.45728, 7.137816, 22.218287], [-0.021506, 6.207323, 24.471686], [2.845194, 9.544432, 22.197776], [1.381982, 8.772256, 24.50618], [2.789178, 4.532386, 22.21681], [2.887947, 11.274868, 24.506493], [4.378267, 6.987013, 22.217332], [2.874172, 6.220217, 24.490465], [5.809687, 9.608533, 22.295907], [4.313437, 8.739053, 24.471043], [7.237081, 12.208319, 22.197326], [5.808476, 11.346143, 24.473948], [-0.042469, 4.530504, 26.830262], [8.093132, 9.750608, 1.171138], [1.417558, 7.078975, 26.842417], [0.754961, 2.11697, 1.153729], [2.876624, 9.607898, 26.840759], [2.226894, 4.67267, 1.18537], [4.348474, 12.156108, 26.840487], [3.694419, 7.207384, 1.180044], [4.353711, 7.071761, 26.835971], [3.707543, 2.115884, 1.160218], [5.81393, 9.612788, 26.81111], [5.161337, 4.668578, 1.161802], [7.283826, 12.161886, 26.839915], [6.629797, 7.194247, 1.166693], [2.232468, 8.039063, 3.511729], [8.05177, 9.750613, 5.775987], [2.241844, 2.956804, 3.496266], [0.843487, 2.104348, 5.769354], [3.70332, 5.543173, 3.541837], [2.18385, 4.685077, 5.705339], [5.165397, 8.025521, 3.531644], [3.647783, 7.282978, 5.845396], [5.175918, 2.999923, 3.534634], [5.20241, 9.737341, 5.732821], [6.667074, 5.522945, 3.496746], [5.206361, 4.747279, 5.784038], [8.050221, 8.063123, 3.529036], [6.565069, 7.150322, 5.853158], [1.195763, 5.909936, 19.792389], [6.870522, 8.248486, 17.517289], [3.977648, 4.929552, 19.790616], [2.267159, 4.64475, 17.483618], [0.854699, 8.862589, 19.770722], [6.449634, 11.216746, 17.514385], [3.436397, 7.82839, 19.794956], [1.801646, 7.529365, 17.485191], [6.162797, 6.650073, 19.771525], [4.531466, 6.486832, 17.484118], [3.059923, 10.784279, 19.773578], [-0.067178, 2.831999, 17.498476], [5.805434, 9.613041, 19.698167], [4.091047, 9.368744, 17.519118], [1.199146, 5.964395, 15.155949], [6.837305, 8.28455, 12.876666], [3.919173, 4.881153, 15.14903], [2.236916, 4.624613, 12.842808], [8.09986, 11.416987, 15.152758], [6.430681, 11.176535, 12.791557], [3.489101, 7.795114, 15.166849], [1.819671, 7.567021, 12.851458], [6.212571, 6.702993, 15.159402], [4.524959, 6.440939, 12.847095], [1.604194, 3.07008, 15.15428], [-0.079807, 2.817813, 12.860648], [5.804978, 9.61509, 15.182966], [4.137046, 9.354767, 12.859835], [1.195619, 5.972035, 10.556773], [6.878967, 8.321416, 8.262678], [3.936864, 4.866624, 10.50671], [2.152766, 4.608111, 8.3102], [8.082272, 11.412831, 10.519878], [4.910906, 3.465449, 8.125141], [3.515739, 7.768876, 10.53807], [1.884662, 7.507985, 8.260688], [6.242188, 6.717283, 10.558206], [4.624203, 6.456046, 8.223001], [1.554692, 2.995941, 10.522984], [7.174254, 5.407413, 8.19685], [5.773881, 9.597482, 10.55339], [3.998396, 9.32646, 8.180261]]}}, {"cell": "Σ7(0001) twist boundary with one Ag", "site": "in place of one Ti, 0.0 Å from site 6, with like sites only 2.92 Å apart, 12 neighbours at 2.80–3.02 Å and the next at 4.12", "energy_from_the_grain_eV": 0.004, "k_mesh": [5, 5, 1], "energy_eV": -215463.56454374566, "stress_GPa": [[0.4923, 0.0244, -0.0512], [0.0244, 0.5841, 0.1628], [-0.0512, 0.1628, -0.1232]], "total_site_moment_bohr_magnetons": 0.0, "start_made_by": "relaxation in the learned potential PET-MAD", "start_angstrom": {"symbols": ["Ti", "Ti", "Ti", "Ti", "Ti", "Ti", "Ti", "Ag", "Ti", "Ti", "Ti", "Ti", "Ti", "Ti", "Ti", "Ti", "Ti", "Ti", "Ti", "Ti", "Ti", "Ti", "Ti", "Ti", "Ti", "Ti", "Ti", "Ti", "Ti", "Ti", "Ti", "Ti", "Ti", "Ti", "Ti", "Ti", "Ti", "Ti", "Ti", "Ti", "Ti", "Ti", "Ti", "Ti", "Ti", "Ti", "Ti", "Ti", "Ti", "Ti", "Ti", "Ti", "Ti", "Ti", "Ti", "Ti", "Ti", "Ti", "Ti", "Ti", "Ti", "Ti", "Ti", "Ti", "Ti", "Ti", "Ti", "Ti", "Ti", "Ti", "Ti", "Ti", "Ti", "Ti", "Ti", "Ti", "Ti", "Ti", "Ti", "Ti", "Ti", "Ti", "Ti", "Ti"], "cell": [[7.33775, 2.541871, 0.0], [1.46755, 7.625613, 0.0], [-0.807153, 4.109358, 27.962689]], "positions": [[0.023493, 4.41606, 22.151067], [5.818871, 6.122336, 24.500463], [1.513469, 7.116533, 22.202129], [0.042614, 6.185659, 24.474329], [2.922754, 9.496566, 22.212506], [1.364197, 8.745772, 24.508423], [2.811213, 4.479006, 22.245622], [2.899643, 11.245324, 24.521905], [4.409923, 6.943111, 22.205565], [2.869585, 6.258524, 24.501891], [5.891325, 9.514837, 22.270363], [4.426624, 8.705822, 24.479512], [7.218292, 12.139451, 22.208828], [5.841538, 11.232752, 24.482217], [-0.027429, 4.478937, 26.844251], [8.097649, 9.719551, 1.173815], [1.437974, 7.068501, 26.852056], [0.778463, 2.075853, 1.173335], [2.904352, 9.575098, 26.858427], [2.238622, 4.638044, 1.204507], [4.348994, 12.118773, 26.847831], [3.701785, 7.170714, 1.128903], [4.370166, 7.031661, 26.808651], [3.715825, 2.080587, 1.165907], [5.860461, 9.548155, 26.822552], [5.171876, 4.627943, 1.164898], [7.273769, 12.112548, 26.854459], [6.627418, 7.156423, 1.166824], [2.211593, 7.998046, 3.500825], [8.033199, 9.708279, 5.801899], [2.240739, 2.892731, 3.537679], [0.800766, 2.033011, 5.814792], [3.735718, 5.503073, 3.539232], [2.23456, 4.627947, 5.711403], [5.169282, 8.020764, 3.514771], [3.660569, 7.249477, 5.776335], [5.159412, 2.965325, 3.501201], [5.256498, 9.706117, 5.80274], [6.665689, 5.465225, 3.500898], [5.200167, 4.699554, 5.809524], [8.06625, 8.031368, 3.534425], [6.588203, 7.108262, 5.790444], [1.14294, 5.926612, 19.779238], [6.83751, 8.306287, 17.500365], [3.936963, 4.989155, 19.805295], [2.236567, 4.676525, 17.490091], [0.84772, 8.917135, 19.766696], [6.427462, 11.281922, 17.516395], [3.402551, 7.863745, 19.811249], [1.769991, 7.565748, 17.484533], [6.135175, 6.738855, 19.714257], [4.492767, 6.529892, 17.465391], [3.018943, 10.834827, 19.866333], [-0.081374, 2.870464, 17.49379], [5.772747, 9.681078, 19.677419], [4.055564, 9.409349, 17.517509], [1.174219, 6.00468, 15.142699], [6.825042, 8.321667, 12.861917], [3.886675, 4.935595, 15.145591], [2.214557, 4.68028, 12.82684], [8.084976, 11.462854, 15.149542], [6.406886, 11.210264, 12.863913], [3.466849, 7.845027, 15.16036], [1.79962, 7.5842, 12.850486], [6.192312, 6.740175, 15.150153], [4.528469, 6.490954, 12.846892], [1.589483, 3.120509, 15.152087], [-0.090147, 2.863544, 12.860657], [5.776497, 9.653366, 15.176953], [4.102335, 9.396513, 12.861318], [1.149844, 6.040353, 10.489101], [6.828884, 8.363642, 8.214908], [3.93687, 4.915684, 10.488211], [2.222909, 4.671386, 8.31364], [8.088495, 11.451686, 10.514634], [4.967745, 3.487076, 8.243348], [3.489588, 7.793743, 10.524243], [1.870486, 7.631622, 8.229387], [6.22282, 6.755858, 10.527084], [4.598775, 6.450104, 8.216098], [1.572853, 3.066158, 10.493498], [7.178757, 5.415023, 8.239288], [5.755006, 9.636218, 10.530405], [4.05043, 9.351106, 8.225722]]}, "relaxed_by_dft_angstrom": {"symbols": ["Ti", "Ti", "Ti", "Ti", "Ti", "Ti", "Ti", "Ag", "Ti", "Ti", "Ti", "Ti", "Ti", "Ti", "Ti", "Ti", "Ti", "Ti", "Ti", "Ti", "Ti", "Ti", "Ti", "Ti", "Ti", "Ti", "Ti", "Ti", "Ti", "Ti", "Ti", "Ti", "Ti", "Ti", "Ti", "Ti", "Ti", "Ti", "Ti", "Ti", "Ti", "Ti", "Ti", "Ti", "Ti", "Ti", "Ti", "Ti", "Ti", "Ti", "Ti", "Ti", "Ti", "Ti", "Ti", "Ti", "Ti", "Ti", "Ti", "Ti", "Ti", "Ti", "Ti", "Ti", "Ti", "Ti", "Ti", "Ti", "Ti", "Ti", "Ti", "Ti", "Ti", "Ti", "Ti", "Ti", "Ti", "Ti", "Ti", "Ti", "Ti", "Ti", "Ti", "Ti"], "cell": [[7.33775, 2.541871, 0.0], [1.46755, 7.625613, 0.0], [-0.807153, 4.109358, 27.962689]], "positions": [[0.016258, 4.421939, 22.150374], [5.821773, 6.122576, 24.499564], [1.518867, 7.106391, 22.180711], [0.050701, 6.191102, 24.466291], [2.930018, 9.47282, 22.243046], [1.367363, 8.737932, 24.505591], [2.824178, 4.464557, 22.25134], [2.902263, 11.242156, 24.529381], [4.416751, 6.931729, 22.159331], [2.882653, 6.271077, 24.484257], [5.88753, 9.518074, 22.238897], [4.457184, 8.70161, 24.467458], [7.221744, 12.141708, 22.16921], [5.851337, 11.212604, 24.47377], [-0.041733, 4.48351, 26.830814], [8.093269, 9.716259, 1.175131], [1.433024, 7.054895, 26.876847], [0.774603, 2.068674, 1.179295], [2.899011, 9.561707, 26.851505], [2.234095, 4.629082, 1.203697], [4.361504, 12.124623, 26.839337], [3.698593, 7.165385, 1.115375], [4.368101, 7.036264, 26.820257], [3.71526, 2.078486, 1.166096], [5.854381, 9.547657, 26.845842], [5.167223, 4.620157, 1.165802], [7.272421, 12.109511, 26.872797], [6.628997, 7.154022, 1.169643], [2.213074, 7.99555, 3.501237], [8.036924, 9.704182, 5.807811], [2.239191, 2.893817, 3.540233], [0.80377, 2.033327, 5.818003], [3.733772, 5.503391, 3.539716], [2.236156, 4.629201, 5.715147], [5.167902, 8.020993, 3.52071], [3.666088, 7.256334, 5.780687], [5.15741, 2.965125, 3.512351], [5.258805, 9.70539, 5.799182], [6.664542, 5.463158, 3.503657], [5.200817, 4.697145, 5.814263], [8.064917, 8.030747, 3.53699], [6.590557, 7.106833, 5.789543], [1.128065, 5.941112, 19.771113], [6.833444, 8.313356, 17.48445], [3.925403, 5.013954, 19.830138], [2.228377, 4.670155, 17.507502], [0.825907, 8.916357, 19.747274], [6.425568, 11.297985, 17.509185], [3.40302, 7.888151, 19.794762], [1.767979, 7.564843, 17.482543], [6.131288, 6.733161, 19.715321], [4.485959, 6.536207, 17.466646], [3.022827, 10.838858, 19.901015], [-0.058042, 2.870629, 17.503488], [5.769369, 9.69118, 19.669081], [4.050362, 9.424354, 17.522287], [1.17961, 6.000078, 15.145827], [6.826521, 8.318005, 12.862335], [3.88376, 4.931532, 15.149623], [2.215623, 4.678876, 12.831412], [8.088259, 11.457663, 15.149601], [6.410047, 11.210589, 12.865125], [3.47097, 7.844809, 15.159925], [1.802552, 7.581192, 12.852565], [6.191468, 6.730081, 15.155711], [4.531546, 6.492113, 12.848197], [1.591198, 3.117059, 15.161758], [-0.087959, 2.863777, 12.861997], [5.77799, 9.654076, 15.173844], [4.104179, 9.397051, 12.863088], [1.149518, 6.039321, 10.492879], [6.825724, 8.368924, 8.210248], [3.933912, 4.915353, 10.492536], [2.218405, 4.674469, 8.314539], [8.092151, 11.451978, 10.512002], [4.966334, 3.498199, 8.249326], [3.488204, 7.793935, 10.523377], [1.862987, 7.641228, 8.231624], [6.220936, 6.756274, 10.526173], [4.590323, 6.455115, 8.217362], [1.572459, 3.067097, 10.495896], [7.173338, 5.420155, 8.237025], [5.755705, 9.636031, 10.530887], [4.046292, 9.357621, 8.224068]]}}, {"cell": "Σ7(0001) twist boundary with one Ag", "site": "in place of one Ti, 0.0 Å from site 5, 12 neighbours at 2.86–2.97 Å and the next at 4.08", "energy_from_the_grain_eV": 0.085, "k_mesh": [5, 5, 1], "energy_eV": -215463.48371078103, "stress_GPa": [[0.5525, 0.0108, 0.0303], [0.0108, 0.5407, -0.0047], [0.0303, -0.0047, -0.0434]], "total_site_moment_bohr_magnetons": 0.0, "start_made_by": "relaxation in the learned potential PET-MAD", "start_angstrom": {"symbols": ["Ti", "Ti", "Ti", "Ti", "Ti", "Ti", "Ti", "Ti", "Ti", "Ag", "Ti", "Ti", "Ti", "Ti", "Ti", "Ti", "Ti", "Ti", "Ti", "Ti", "Ti", "Ti", "Ti", "Ti", "Ti", "Ti", "Ti", "Ti", "Ti", "Ti", "Ti", "Ti", "Ti", "Ti", "Ti", "Ti", "Ti", "Ti", "Ti", "Ti", "Ti", "Ti", "Ti", "Ti", "Ti", "Ti", "Ti", "Ti", "Ti", "Ti", "Ti", "Ti", "Ti", "Ti", "Ti", "Ti", "Ti", "Ti", "Ti", "Ti", "Ti", "Ti", "Ti", "Ti", "Ti", "Ti", "Ti", "Ti", "Ti", "Ti", "Ti", "Ti", "Ti", "Ti", "Ti", "Ti", "Ti", "Ti", "Ti", "Ti", "Ti", "Ti", "Ti", "Ti"], "cell": [[7.33775, 2.541871, 0.0], [1.46755, 7.625613, 0.0], [-0.807153, 4.109358, 27.962689]], "positions": [[-0.02151, 4.520947, 22.191698], [5.834043, 6.187145, 24.515093], [1.458266, 7.164769, 22.208877], [-0.062354, 6.149181, 24.472418], [2.843872, 9.575924, 22.182056], [1.423049, 8.80612, 24.516422], [2.762261, 4.522188, 22.206366], [2.831366, 11.299482, 24.513765], [4.400881, 6.973438, 22.205825], [2.870596, 6.223952, 24.492494], [5.807266, 9.612133, 22.295714], [4.275407, 8.804214, 24.471096], [7.25873, 12.190903, 22.190196], [5.872216, 11.343818, 24.475567], [-0.085258, 4.524987, 26.840967], [8.064687, 9.735265, 1.178638], [1.405298, 7.059528, 26.84892], [0.746068, 2.125031, 1.161286], [2.876333, 9.63621, 26.851139], [2.228266, 4.654781, 1.202164], [4.358286, 12.166952, 26.84436], [3.680999, 7.215771, 1.178639], [4.32242, 7.0801, 26.833797], [3.684368, 2.118632, 1.117474], [5.804472, 9.611402, 26.783083], [5.168659, 4.661755, 1.162021], [7.298387, 12.134585, 26.853593], [6.609179, 7.187303, 1.159419], [2.192875, 8.025106, 3.499008], [8.021327, 9.734135, 5.809577], [2.22531, 2.918251, 3.535146], [0.796559, 2.054305, 5.804875], [3.721871, 5.530802, 3.53599], [2.221416, 4.654741, 5.710275], [5.158204, 8.049133, 3.512329], [3.652897, 7.272832, 5.792371], [5.143659, 2.991975, 3.49992], [5.240065, 9.732912, 5.782452], [6.649447, 5.495197, 3.496587], [5.188569, 4.716677, 5.808255], [8.053922, 8.056911, 3.53572], [6.572063, 7.124718, 5.792954], [1.219233, 5.891195, 19.819777], [6.884726, 8.243272, 17.524133], [3.988612, 4.948089, 19.818262], [2.275179, 4.642779, 17.478769], [0.852319, 8.840969, 19.770018], [6.447293, 11.223799, 17.521057], [3.419077, 7.820257, 19.815966], [1.801025, 7.522189, 17.481169], [6.15985, 6.656865, 19.768716], [4.533974, 6.490191, 17.481123], [3.092516, 10.777879, 19.760451], [-0.061207, 2.826232, 17.487859], [5.813383, 9.604831, 19.694016], [4.09064, 9.356026, 17.521038], [1.19714, 5.964795, 15.149247], [6.844747, 8.288522, 12.865087], [3.91851, 4.893796, 15.149327], [2.235558, 4.646421, 12.827825], [8.110961, 11.423642, 15.15096], [6.426234, 11.174505, 12.865763], [3.490244, 7.798393, 15.16133], [1.820379, 7.551443, 12.853202], [6.221242, 6.704332, 15.1597], [4.549758, 6.455501, 12.850819], [1.616771, 3.078633, 15.145397], [-0.06927, 2.830215, 12.860082], [5.807309, 9.606897, 15.183919], [4.124679, 9.362238, 12.863941], [1.166604, 6.010089, 10.493206], [6.843389, 8.346046, 8.223745], [3.950783, 4.88817, 10.490497], [2.233975, 4.643539, 8.314138], [8.101113, 11.42526, 10.515212], [4.979006, 3.468533, 8.233276], [3.506617, 7.768009, 10.528982], [1.877008, 7.604282, 8.243104], [6.23833, 6.729082, 10.528758], [4.603805, 6.430042, 8.216865], [1.586685, 3.034196, 10.49052], [7.179642, 5.395986, 8.235847], [5.769238, 9.610621, 10.527477], [4.061365, 9.322639, 8.215832]]}, "relaxed_by_dft_angstrom": {"symbols": ["Ti", "Ti", "Ti", "Ti", "Ti", "Ti", "Ti", "Ti", "Ti", "Ag", "Ti", "Ti", "Ti", "Ti", "Ti", "Ti", "Ti", "Ti", "Ti", "Ti", "Ti", "Ti", "Ti", "Ti", "Ti", "Ti", "Ti", "Ti", "Ti", "Ti", "Ti", "Ti", "Ti", "Ti", "Ti", "Ti", "Ti", "Ti", "Ti", "Ti", "Ti", "Ti", "Ti", "Ti", "Ti", "Ti", "Ti", "Ti", "Ti", "Ti", "Ti", "Ti", "Ti", "Ti", "Ti", "Ti", "Ti", "Ti", "Ti", "Ti", "Ti", "Ti", "Ti", "Ti", "Ti", "Ti", "Ti", "Ti", "Ti", "Ti", "Ti", "Ti", "Ti", "Ti", "Ti", "Ti", "Ti", "Ti", "Ti", "Ti", "Ti", "Ti", "Ti", "Ti"], "cell": [[7.33775, 2.541871, 0.0], [1.46755, 7.625613, 0.0], [-0.807153, 4.109358, 27.962689]], "positions": [[0.001303, 4.53129, 22.154122], [5.844241, 6.194222, 24.513564], [1.425882, 7.160373, 22.226474], [-0.066596, 6.146253, 24.457983], [2.842219, 9.552511, 22.157001], [1.413809, 8.808106, 24.516509], [2.77738, 4.503211, 22.222577], [2.832721, 11.288511, 24.511466], [4.404433, 6.998236, 22.224633], [2.869901, 6.220106, 24.507103], [5.804395, 9.610594, 22.274464], [4.276483, 8.804705, 24.459687], [7.237983, 12.207412, 22.156979], [5.8781, 11.341328, 24.459012], [-0.075057, 4.528673, 26.855586], [8.069177, 9.73544, 1.179819], [1.399767, 7.0629, 26.842184], [0.744476, 2.123341, 1.165597], [2.878196, 9.62673, 26.868335], [2.22584, 4.652325, 1.201906], [4.364751, 12.154728, 26.836066], [3.683501, 7.208112, 1.176533], [4.334987, 7.089308, 26.825077], [3.687625, 2.115441, 1.111952], [5.809704, 9.613374, 26.79779], [5.173373, 4.660002, 1.166066], [7.292891, 12.138303, 26.868734], [6.611688, 7.178878, 1.1635], [2.194075, 8.026693, 3.501909], [8.021446, 9.734613, 5.813379], [2.226574, 2.919866, 3.535456], [0.793719, 2.055642, 5.812291], [3.720316, 5.531121, 3.536404], [2.218996, 4.656816, 5.714299], [5.158032, 8.048672, 3.517339], [3.651829, 7.27743, 5.790674], [5.143197, 2.990346, 3.499659], [5.242607, 9.730737, 5.784757], [6.651304, 5.494817, 3.508361], [5.181047, 4.718184, 5.811142], [8.054841, 8.057874, 3.537902], [6.570882, 7.128032, 5.789294], [1.213075, 5.910161, 19.812165], [6.885396, 8.245099, 17.518795], [3.972249, 4.934711, 19.809482], [2.277975, 4.646216, 17.481806], [0.870551, 8.849235, 19.777205], [6.44979, 11.224755, 17.517827], [3.435209, 7.814068, 19.807917], [1.80408, 7.519536, 17.4841], [6.150088, 6.637921, 19.774356], [4.531768, 6.490184, 17.483332], [3.060246, 10.796915, 19.776222], [-0.060819, 2.827216, 17.497214], [5.807877, 9.609565, 19.693399], [4.09001, 9.358338, 17.518414], [1.198256, 5.962532, 15.148849], [6.846107, 8.286645, 12.863241], [3.920846, 4.890792, 15.148528], [2.23785, 4.645822, 12.829537], [8.111463, 11.416862, 15.153541], [6.429155, 11.173846, 12.865528], [3.489619, 7.797218, 15.160835], [1.823217, 7.551497, 12.852949], [6.218842, 6.70345, 15.161801], [4.552332, 6.456484, 12.851058], [1.619581, 3.078271, 15.148649], [-0.068528, 2.831437, 12.864647], [5.807856, 9.60461, 15.184913], [4.126413, 9.36308, 12.862883], [1.167949, 6.010307, 10.492555], [6.841875, 8.346679, 8.218339], [3.95031, 4.886622, 10.49307], [2.232333, 4.644838, 8.314144], [8.101806, 11.425803, 10.511659], [4.980368, 3.473365, 8.2353], [3.507152, 7.76666, 10.527491], [1.87417, 7.611692, 8.237905], [6.237822, 6.727974, 10.527503], [4.598545, 6.430562, 8.217881], [1.586961, 3.035186, 10.493362], [7.179499, 5.395473, 8.241233], [5.770995, 9.611135, 10.527196], [4.060547, 9.326592, 8.214548]]}}], "run_times": ["r²SCAN lattice constants in the DFT code (2 atoms): 86 s on 16 vCPUs (Intel Xeon).", "r²SCAN equation of state in the DFT code (2 atoms): 23 s on 16 vCPUs (Intel Xeon).", "vibrations with the learned potential PET-MAD (96 atoms): 45 s on 16 vCPUs (AMD EPYC).", "search for sites, and vibrations, with the learned potential PET-MAD, 4 runs (84 to 112 atoms): 101 to 402 s each on 16 vCPUs (AMD EPYC).", "r²SCAN relaxation, 15 runs (84 to 113 atoms): 31 to 2,090 s each on 16 vCPUs (AMD EPYC, Intel Xeon).", "search for the boundary's structure with the learned potential PET-MAD, 3 runs (84 to 112 atoms): 113 to 236 s each on 16 vCPUs (AMD EPYC, Intel Xeon)."]}